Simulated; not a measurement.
{"material": "F in Al at 800 K", "family": "solutes at the grain boundaries of a chip's metals", "design": {"metal": "Al", "solute": "F", "kelvin": 800}, "subject": "A solute's segregation to high-angle grain boundaries of a metal", "method": "The DFT code: r²SCAN with PAW at 420 eV and Gaussian smearing of 0.2 eV, extrapolated to none, with spin where the host is Ni, and a starting spin on solutes that may keep one. One solute lies in a cube of 108 atoms, or at one of three high-angle boundaries in a periodic bicrystal of 88 to 100. The learned potential PET-OMat (or PET-MAD, for O and F in Ni) picks up to four sites at each, and DFT relaxes them. The boundaries' widths, the harmonic vibrations and the thermal expansion come from such a potential. White and Coghlan's isotherm combines the sites. Each energy is corrected, from DFT's stress, for the strain that the cell would release if the grain could swell or the boundary widen. The boundary's stiffness is the potential's.", "check_against_measurements": {"summary": "Fourteen pairs, eleven in Cu or Ni and one each in Al, Pt and Nb, were compared with tracer diffusion, Auger spectra, microanalysis and boundary energies (among them Divinski and co-workers' on Ag, Bi, Ge and Ni in Cu), whose methods can differ by 0.3 eV, and by 0.9 for Fe in Cu. The change between two solutes, which was tested only in Cu and Ni, was 0.28 eV off, against 0.46 for predicting no change (in Cu alone, 0.27 against 0.34), with 17 of 18 large changes in the right direction, and our values were on average 0.2 eV too strong, and up to 0.5, or 0.7 for Co in Nb, a metal that isn't offered because one of our boundaries in it is unsound. The measured values were about 0.6 of ours, so the error grows with the strength, and none stronger than −1.1 eV was checked outside Fe. In Fe, which isn't offered, ten pairs did worse than predicting no change (0.55 against 0.35). Six more pairs, whose measurements are probably only bounds, came out 0.2 to 0.7 eV stronger than those, and nothing checks a solute in Ag, the deepest site or the added volume. The clean boundaries' energies, which the reports print, failed a check against hot metals (0.92 J/m² in Cu, against 0.63).", "properties": {"free energy of segregation to the boundaries": {"bar": "missed, with an error in a change of 0.28 eV on the fourteen pairs that we picked after seeing the measurements and before calculating, which is just at the bar and beats the 0.46 of predicting no change, and of 0.47 eV, with 12 of 18 large changes in the right direction, under the rules as first written, where predicting no change gives 0.39", "least_change_taken_as_resolved": "0.55 eV"}}, "failed": {"a clean boundary's energy": "an error in a change of 0.60 in the logarithm, against a bar of 0.30 and 0.50 for predicting no change"}}, "limits": "Three ordered boundaries stand for a polycrystal's. The sites fill independently, so solutes neither attract nor repel one another, beyond their own images 7 to 10 Å away. Whether the solute would dissolve or precipitate isn't tested. A site is set aside if the boundary rebuilds around it and stays so without the solute. In the small cell one grain can slide about 1 Å towards a solute. Such sites are kept, and their number is rough. A solute with no preference comes out near −0.05 eV, since the sites that are counted can make several monolayers. A solute with spin starts from one state in each cell, and no lower one is sought. In test cells of non-magnetic metals, of which only Cu's had a grain boundary, other starts lowered none by more than 0.13 eV, except Co in Au (0.7 eV).", "values": [{"property": "volume that one dissolved atom adds", "value": 4.626, "unit": "Å³"}, {"property": "free energy of segregation to the boundaries", "value": -0.793, "unit": "eV"}, {"property": "segregation energy at the deepest site that was calculated", "value": -0.688, "unit": "eV"}], "free_energy_of_segregation_eV_by_kelvin": {"400": -0.699, "500": -0.723, "600": -0.747, "700": -0.77, "800": -0.793, "900": -0.814}, "report": "Al is fcc here, with a = 3.993 Å and a bulk modulus of 92 GPa.\nIn the grain, F (in place of one Al, 3 neighbours at 1.94 Å and the next at 3.23) changes the volume by +4.63 Å³, or +29% of one Al atom's. The learned potential PET-OMat relaxed that cell, and r²SCAN relaxed it further.\nAnother site there (interstitial, 4 neighbours at 1.99 Å and the next at 3.31) is 0.29 eV higher.\nThe energy to move one F from the grain to each site, without vibrations, so that a negative one attracts it. The learned potential PET-OMat picked and first relaxed these sites, and r²SCAN in the DFT code relaxed them further wherever its forces asked for that. A site's number names a place in that clean boundary, and is the same for every solute in this metal. Its count can take in other sites that are nearly alike.\n  Σ5(210) tilt, clean 0.66 J/m² at 0 K:\n    -0.62 eV, counted as 5.6 sites/nm² (in place of one Al, 0.7 Å from site 1, with like sites only 2.54 Å apart, 1 neighbour at 1.71 Å and the next at 2.88)\n    -0.57 eV, counted as 5.6 sites/nm² (interstitial, 3 neighbours at 1.85–2.21 Å and the next at 2.90)\n    -0.56 eV, counted as 5.6 sites/nm² (in place of one Al, 0.7 Å from site 1, with like sites only 2.54 Å apart, 1 neighbour at 1.71 Å and the next at 2.94), with an unstable mode in the potential\n  Σ9(221) tilt, clean 0.61 J/m² at 0 K:\n    -0.55 eV, counted as 4.2 sites/nm² (in place of one Al, 1.3 Å from site 1, with like sites only 2.82 Å apart, 2 neighbours at 1.83–1.91 Å and the next at 2.84)\n    -0.53 eV, counted as 4.2 sites/nm² (in place of one Al, 1.3 Å from site 1, with like sites only 2.82 Å apart, 2 neighbours at 1.84–1.92 Å and the next at 2.84)\n    -0.47 eV, counted as 8.4 sites/nm² (in place of one Al, with the grains slid, 2 neighbours at 1.84 Å and the next at 3.08)\n    -0.44 eV, counted as 3.5 sites/nm² (interstitial, with like sites only 2.82 Å apart, 2 neighbours at 1.83–1.87 Å and the next at 2.71)\n    Sites set aside, since the metal stayed rebuilt in the potential once the solute was gone: 2.\n  Σ5(100) twist, clean 0.49 J/m² at 0 K:\n    -0.69 eV, counted as 10.0 sites/nm² (in place of one Al, 1.3 Å from site 1, with like sites only 2.62 Å apart, 2 neighbours at 1.82–1.87 Å and the next at 2.84)\n    -0.11 eV, counted as 20.1 sites/nm² (interstitial, with like sites only 2.09 Å apart, 4 neighbours at 1.95–2.50 Å and the next at 3.22)\n    -0.04 eV, counted as 10.0 sites/nm² (in place of one Al, 1.5 Å from site 3, with like sites only 2.79 Å apart, 3 neighbours at 1.93–1.97 Å and the next at 3.19)\nTo the three boundaries together, at 800 K and a quarter of a monolayer, the free energy of segregation is -0.79 eV. It would be -0.59 without the vibrations and thermal expansion, which are the learned potential's, on the structures that it relaxed.\nThe isotherm gives every solute a lone atom's energy, even on neighbouring sites. If only every second one could fill where like sites are marked as close, and no site but those listed, the free energy would be -0.74 eV.", "cells": [{"cell": "clean grain", "dft_version": "0.2.0", "k_mesh": [8, 8, 8], "energy_eV": -58364.29508489518, "stress_GPa": [[-0.036, 0.0, -0.0], [0.0, -0.036, 0.0], [-0.0, 0.0, -0.036]], "total_site_moment_bohr_magnetons": 0.0, "start_made_by": "the ideal lattice", "start_angstrom": {"symbols": ["Al", "Al", "Al", "Al", "Al", "Al", "Al", "Al", "Al", "Al", "Al", "Al", "Al", "Al", "Al", "Al", "Al", "Al", "Al", "Al", "Al", "Al", "Al", "Al", "Al", "Al", "Al", "Al", "Al", "Al", "Al", "Al", "Al", "Al", "Al", "Al", "Al", "Al", "Al", "Al", "Al", "Al", "Al", "Al", "Al", "Al", "Al", "Al", "Al", "Al", "Al", "Al", "Al", "Al", "Al", "Al", "Al", "Al", "Al", "Al", "Al", "Al", "Al", "Al", "Al", "Al", "Al", "Al", "Al", "Al", "Al", "Al", "Al", "Al", "Al", "Al", "Al", "Al", "Al", "Al", "Al", "Al", "Al", "Al", "Al", "Al", "Al", "Al", "Al", "Al", "Al", "Al", "Al", "Al", "Al", "Al", "Al", "Al", "Al", "Al", "Al", "Al", "Al", "Al", "Al", "Al", "Al", "Al"], "cell": [[11.9796, 0.0, 0.0], [0.0, 11.9796, 0.0], [0.0, 0.0, 11.9796]], "positions": [[0.0, 0.0, 0.0], [0.0, 1.9966, 1.9966], [1.9966, 0.0, 1.9966], [1.9966, 1.9966, 0.0], [0.0, 0.0, 3.9932], [0.0, 1.9966, 5.9898], [1.9966, 0.0, 5.9898], [1.9966, 1.9966, 3.9932], [0.0, 0.0, 7.9864], [0.0, 1.9966, 9.983], [1.9966, 0.0, 9.983], [1.9966, 1.9966, 7.9864], [0.0, 3.9932, 0.0], [0.0, 5.9898, 1.9966], [1.9966, 3.9932, 1.9966], [1.9966, 5.9898, 0.0], [0.0, 3.9932, 3.9932], [0.0, 5.9898, 5.9898], [1.9966, 3.9932, 5.9898], [1.9966, 5.9898, 3.9932], [0.0, 3.9932, 7.9864], [0.0, 5.9898, 9.983], [1.9966, 3.9932, 9.983], [1.9966, 5.9898, 7.9864], [0.0, 7.9864, 0.0], [0.0, 9.983, 1.9966], [1.9966, 7.9864, 1.9966], [1.9966, 9.983, 0.0], [0.0, 7.9864, 3.9932], [0.0, 9.983, 5.9898], [1.9966, 7.9864, 5.9898], [1.9966, 9.983, 3.9932], [0.0, 7.9864, 7.9864], [0.0, 9.983, 9.983], [1.9966, 7.9864, 9.983], [1.9966, 9.983, 7.9864], [3.9932, 0.0, 0.0], [3.9932, 1.9966, 1.9966], [5.9898, 0.0, 1.9966], [5.9898, 1.9966, 0.0], [3.9932, 0.0, 3.9932], [3.9932, 1.9966, 5.9898], [5.9898, 0.0, 5.9898], [5.9898, 1.9966, 3.9932], [3.9932, 0.0, 7.9864], [3.9932, 1.9966, 9.983], [5.9898, 0.0, 9.983], [5.9898, 1.9966, 7.9864], [3.9932, 3.9932, 0.0], [3.9932, 5.9898, 1.9966], [5.9898, 3.9932, 1.9966], [5.9898, 5.9898, 0.0], [3.9932, 3.9932, 3.9932], [3.9932, 5.9898, 5.9898], [5.9898, 3.9932, 5.9898], [5.9898, 5.9898, 3.9932], [3.9932, 3.9932, 7.9864], [3.9932, 5.9898, 9.983], [5.9898, 3.9932, 9.983], [5.9898, 5.9898, 7.9864], [3.9932, 7.9864, 0.0], [3.9932, 9.983, 1.9966], [5.9898, 7.9864, 1.9966], [5.9898, 9.983, 0.0], [3.9932, 7.9864, 3.9932], [3.9932, 9.983, 5.9898], [5.9898, 7.9864, 5.9898], [5.9898, 9.983, 3.9932], [3.9932, 7.9864, 7.9864], [3.9932, 9.983, 9.983], [5.9898, 7.9864, 9.983], [5.9898, 9.983, 7.9864], [7.9864, 0.0, 0.0], [7.9864, 1.9966, 1.9966], [9.983, 0.0, 1.9966], [9.983, 1.9966, 0.0], [7.9864, 0.0, 3.9932], [7.9864, 1.9966, 5.9898], [9.983, 0.0, 5.9898], [9.983, 1.9966, 3.9932], [7.9864, 0.0, 7.9864], [7.9864, 1.9966, 9.983], [9.983, 0.0, 9.983], [9.983, 1.9966, 7.9864], [7.9864, 3.9932, 0.0], [7.9864, 5.9898, 1.9966], [9.983, 3.9932, 1.9966], [9.983, 5.9898, 0.0], [7.9864, 3.9932, 3.9932], [7.9864, 5.9898, 5.9898], [9.983, 3.9932, 5.9898], [9.983, 5.9898, 3.9932], [7.9864, 3.9932, 7.9864], [7.9864, 5.9898, 9.983], [9.983, 3.9932, 9.983], [9.983, 5.9898, 7.9864], [7.9864, 7.9864, 0.0], [7.9864, 9.983, 1.9966], [9.983, 7.9864, 1.9966], [9.983, 9.983, 0.0], [7.9864, 7.9864, 3.9932], [7.9864, 9.983, 5.9898], [9.983, 7.9864, 5.9898], [9.983, 9.983, 3.9932], [7.9864, 7.9864, 7.9864], [7.9864, 9.983, 9.983], [9.983, 7.9864, 9.983], [9.983, 9.983, 7.9864]]}, "relaxed_by_dft_angstrom": {"symbols": ["Al", "Al", "Al", "Al", "Al", "Al", "Al", "Al", "Al", "Al", "Al", "Al", "Al", "Al", "Al", "Al", "Al", "Al", "Al", "Al", "Al", "Al", "Al", "Al", "Al", "Al", "Al", "Al", "Al", "Al", "Al", "Al", "Al", "Al", "Al", "Al", "Al", "Al", "Al", "Al", "Al", "Al", "Al", "Al", "Al", "Al", "Al", "Al", "Al", "Al", "Al", "Al", "Al", "Al", "Al", "Al", "Al", "Al", "Al", "Al", "Al", "Al", "Al", "Al", "Al", "Al", "Al", "Al", "Al", "Al", "Al", "Al", "Al", "Al", "Al", "Al", "Al", "Al", "Al", "Al", "Al", "Al", "Al", "Al", "Al", "Al", "Al", "Al", "Al", "Al", "Al", "Al", "Al", "Al", "Al", "Al", "Al", "Al", "Al", "Al", "Al", "Al", "Al", "Al", "Al", "Al", "Al", "Al"], "cell": [[11.9796, 0.0, 0.0], [0.0, 11.9796, 0.0], [0.0, 0.0, 11.9796]], "positions": [[0.0, 0.0, -0.0], [0.0, 1.9966, 1.9966], [1.9966, 0.0, 1.9966], [1.9966, 1.9966, -0.0], [0.0, 0.0, 3.9932], [0.0, 1.9966, 5.9898], [1.9966, 0.0, 5.9898], [1.9966, 1.9966, 3.9932], [0.0, 0.0, 7.9864], [0.0, 1.9966, 9.983], [1.9966, 0.0, 9.983], [1.9966, 1.9966, 7.9864], [0.0, 3.9932, -0.0], [0.0, 5.9898, 1.9966], [1.9966, 3.9932, 1.9966], [1.9966, 5.9898, -0.0], [0.0, 3.9932, 3.9932], [0.0, 5.9898, 5.9898], [1.9966, 3.9932, 5.9898], [1.9966, 5.9898, 3.9932], [0.0, 3.9932, 7.9864], [0.0, 5.9898, 9.983], [1.9966, 3.9932, 9.983], [1.9966, 5.9898, 7.9864], [0.0, 7.9864, -0.0], [0.0, 9.983, 1.9966], [1.9966, 7.9864, 1.9966], [1.9966, 9.983, -0.0], [0.0, 7.9864, 3.9932], [0.0, 9.983, 5.9898], [1.9966, 7.9864, 5.9898], [1.9966, 9.983, 3.9932], [0.0, 7.9864, 7.9864], [0.0, 9.983, 9.983], [1.9966, 7.9864, 9.983], [1.9966, 9.983, 7.9864], [3.9932, 0.0, -0.0], [3.9932, 1.9966, 1.9966], [5.9898, 0.0, 1.9966], [5.9898, 1.9966, -0.0], [3.9932, 0.0, 3.9932], [3.9932, 1.9966, 5.9898], [5.9898, 0.0, 5.9898], [5.9898, 1.9966, 3.9932], [3.9932, 0.0, 7.9864], [3.9932, 1.9966, 9.983], [5.9898, 0.0, 9.983], [5.9898, 1.9966, 7.9864], [3.9932, 3.9932, -0.0], [3.9932, 5.9898, 1.9966], [5.9898, 3.9932, 1.9966], [5.9898, 5.9898, -0.0], [3.9932, 3.9932, 3.9932], [3.9932, 5.9898, 5.9898], [5.9898, 3.9932, 5.9898], [5.9898, 5.9898, 3.9932], [3.9932, 3.9932, 7.9864], [3.9932, 5.9898, 9.983], [5.9898, 3.9932, 9.983], [5.9898, 5.9898, 7.9864], [3.9932, 7.9864, -0.0], [3.9932, 9.983, 1.9966], [5.9898, 7.9864, 1.9966], [5.9898, 9.983, -0.0], [3.9932, 7.9864, 3.9932], [3.9932, 9.983, 5.9898], [5.9898, 7.9864, 5.9898], [5.9898, 9.983, 3.9932], [3.9932, 7.9864, 7.9864], [3.9932, 9.983, 9.983], [5.9898, 7.9864, 9.983], [5.9898, 9.983, 7.9864], [7.9864, 0.0, -0.0], [7.9864, 1.9966, 1.9966], [9.983, 0.0, 1.9966], [9.983, 1.9966, -0.0], [7.9864, 0.0, 3.9932], [7.9864, 1.9966, 5.9898], [9.983, 0.0, 5.9898], [9.983, 1.9966, 3.9932], [7.9864, 0.0, 7.9864], [7.9864, 1.9966, 9.983], [9.983, 0.0, 9.983], [9.983, 1.9966, 7.9864], [7.9864, 3.9932, -0.0], [7.9864, 5.9898, 1.9966], [9.983, 3.9932, 1.9966], [9.983, 5.9898, -0.0], [7.9864, 3.9932, 3.9932], [7.9864, 5.9898, 5.9898], [9.983, 3.9932, 5.9898], [9.983, 5.9898, 3.9932], [7.9864, 3.9932, 7.9864], [7.9864, 5.9898, 9.983], [9.983, 3.9932, 9.983], [9.983, 5.9898, 7.9864], [7.9864, 7.9864, -0.0], [7.9864, 9.983, 1.9966], [9.983, 7.9864, 1.9966], [9.983, 9.983, -0.0], [7.9864, 7.9864, 3.9932], [7.9864, 9.983, 5.9898], [9.983, 7.9864, 5.9898], [9.983, 9.983, 3.9932], [7.9864, 7.9864, 7.9864], [7.9864, 9.983, 9.983], [9.983, 7.9864, 9.983], [9.983, 9.983, 7.9864]]}}, {"cell": "grain with one F", "site": "in place of one Al, 3 neighbours at 1.94 Å and the next at 3.23", "energy_from_the_grain_eV": 0.0, "k_mesh": [8, 8, 8], "energy_eV": -58633.262328897064, "stress_GPa": [[-0.283, -0.1198, -0.1198], [-0.1198, -0.283, 0.1198], [-0.1198, 0.1198, -0.283]], "total_site_moment_bohr_magnetons": 0.0, "start_made_by": "relaxation in the learned potential PET-OMat", "start_angstrom": {"symbols": ["F", "Al", "Al", "Al", "Al", "Al", "Al", "Al", "Al", "Al", "Al", "Al", "Al", "Al", "Al", "Al", "Al", "Al", "Al", "Al", "Al", "Al", "Al", "Al", "Al", "Al", "Al", "Al", "Al", "Al", "Al", "Al", "Al", "Al", "Al", "Al", "Al", "Al", "Al", "Al", "Al", "Al", "Al", "Al", "Al", "Al", "Al", "Al", "Al", "Al", "Al", "Al", "Al", "Al", "Al", "Al", "Al", "Al", "Al", "Al", "Al", "Al", "Al", "Al", "Al", "Al", "Al", "Al", "Al", "Al", "Al", "Al", "Al", "Al", "Al", "Al", "Al", "Al", "Al", "Al", "Al", "Al", "Al", "Al", "Al", "Al", "Al", "Al", "Al", "Al", "Al", "Al", "Al", "Al", "Al", "Al", "Al", "Al", "Al", "Al", "Al", "Al", "Al", "Al", "Al", "Al", "Al", "Al"], "cell": [[11.9796, 0.0, 0.0], [0.0, 11.9796, 0.0], [0.0, 0.0, 11.9796]], "positions": [[0.872056, -0.868412, -0.865142], [0.007462, 1.967559, 1.970829], [1.99877, 0.011878, 2.032715], [1.99877, 2.029444, 0.015149], [-0.005373, 0.009017, 4.010063], [-0.003914, 2.005875, 6.00143], [1.98806, 0.016884, 6.009597], [1.994066, 2.014673, 4.008865], [-0.013788, 0.017432, 8.01539], [-0.008234, 2.029444, 9.987744], [2.062996, 0.157366, 9.923518], [2.009858, 2.060008, 7.957173], [-0.005373, 4.006792, 0.012288], [-0.003914, 5.99816, 2.009145], [1.994066, 4.005595, 2.017943], [1.98806, 6.006327, 0.020154], [-0.006356, 3.985725, 3.988995], [-0.010909, 5.989748, 5.993018], [1.988404, 4.019644, 5.994168], [1.988404, 5.990898, 4.022915], [-0.007117, 4.00457, 7.998688], [-0.01324, 6.006327, 9.998455], [1.996459, 4.031489, 9.990056], [1.981447, 6.020193, 8.010024], [-0.013788, 8.01212, 0.020703], [-0.008234, 9.984474, 2.032715], [2.009858, 7.953902, 2.063278], [2.062996, 9.920248, 0.160637], [-0.007117, 7.995418, 4.00784], [-0.01324, 9.995184, 6.009597], [1.981447, 8.006754, 6.023463], [1.996459, 9.986785, 4.03476], [-0.030555, 7.969759, 7.973029], [-0.153722, 9.920248, 9.923518], [1.959015, 8.03884, 10.027499], [1.959015, 10.024229, 8.04211], [3.971124, 0.017432, 0.020703], [4.003572, 2.015063, 2.018334], [5.985084, 0.007558, 2.009145], [5.985084, 2.005875, 0.010828], [3.987827, 0.010762, 4.00784], [3.995347, 2.0158, 5.988137], [5.993497, 0.014553, 5.993018], [5.994303, 2.001284, 3.998689], [4.013485, 0.034199, 7.973029], [4.029342, 2.060008, 9.976656], [5.976918, 0.016884, 9.998455], [5.998378, 2.0158, 7.991167], [3.987827, 4.00457, 0.014032], [3.995347, 5.984866, 2.01907], [5.994303, 3.995419, 2.004554], [5.993497, 5.989748, 0.017824], [3.996007, 4.007538, 4.010808], [3.983659, 6.009593, 6.012863], [5.988224, 4.00386, 5.99829], [5.988224, 5.99502, 4.007131], [3.996601, 4.030329, 7.989914], [3.97649, 6.020193, 10.005068], [5.992346, 4.019644, 9.998111], [5.973651, 6.009593, 8.002855], [4.013485, 7.969759, 0.037469], [4.029342, 9.973386, 2.063278], [5.998378, 7.987897, 2.01907], [5.976918, 9.995184, 0.020154], [3.996601, 7.986643, 4.0336], [3.97649, 10.001798, 6.023463], [5.973651, 7.999585, 6.012863], [5.992346, 9.99484, 4.022915], [3.964917, 8.018327, 8.021597], [3.944405, 10.024229, 10.027499], [5.963052, 8.006754, 10.005068], [5.963052, 10.001798, 8.010024], [7.976452, 0.009017, 0.012288], [7.990796, 1.998764, 2.002034], [10.015685, -0.003818, 1.970829], [10.015685, 1.967559, -0.000548], [7.997519, 0.01, 3.988995], [7.987825, 2.001284, 5.992211], [9.97737, 0.007558, 6.00143], [9.984481, 1.998764, 3.995719], [7.978674, 0.010762, 7.998688], [7.977649, 2.014673, 9.992448], [9.9538, 0.011878, 9.987744], [9.968181, 2.015063, 7.982943], [7.997519, 3.985725, 0.01327], [7.987825, 5.988941, 2.004554], [9.984481, 3.992449, 2.002034], [9.97737, 5.99816, 0.010828], [7.984842, 3.998402, 4.001673], [7.979384, 5.99502, 5.99829], [9.981961, 3.995419, 5.992211], [9.981961, 5.988941, 3.998689], [7.975706, 4.007538, 7.990507], [7.9636, 5.990898, 9.998111], [9.968572, 4.005595, 9.992448], [9.967444, 5.984866, 7.991167], [7.978674, 7.995418, 0.014032], [7.977649, 9.989178, 2.017943], [9.968181, 7.979672, 2.018334], [9.9538, 9.984474, 0.015149], [7.975706, 7.987237, 4.010808], [7.9636, 9.99484, 5.994168], [9.967444, 7.987897, 5.988137], [9.968572, 9.989178, 4.008865], [7.952915, 7.986643, 7.989914], [7.951755, 9.986785, 9.990056], [9.923237, 7.953902, 9.976656], [9.923237, 9.973386, 7.957173]]}, "relaxed_by_dft_angstrom": {"symbols": ["F", "Al", "Al", "Al", "Al", "Al", "Al", "Al", "Al", "Al", "Al", "Al", "Al", "Al", "Al", "Al", "Al", "Al", "Al", "Al", "Al", "Al", "Al", "Al", "Al", "Al", "Al", "Al", "Al", "Al", "Al", "Al", "Al", "Al", "Al", "Al", "Al", "Al", "Al", "Al", "Al", "Al", "Al", "Al", "Al", "Al", "Al", "Al", "Al", "Al", "Al", "Al", "Al", "Al", "Al", "Al", "Al", "Al", "Al", "Al", "Al", "Al", "Al", "Al", "Al", "Al", "Al", "Al", "Al", "Al", "Al", "Al", "Al", "Al", "Al", "Al", "Al", "Al", "Al", "Al", "Al", "Al", "Al", "Al", "Al", "Al", "Al", "Al", "Al", "Al", "Al", "Al", "Al", "Al", "Al", "Al", "Al", "Al", "Al", "Al", "Al", "Al", "Al", "Al", "Al", "Al", "Al", "Al"], "cell": [[11.9796, 0.0, 0.0], [0.0, 11.9796, 0.0], [0.0, 0.0, 11.9796]], "positions": [[0.888493, -0.884849, -0.881579], [0.00615, 1.965599, 1.968869], [1.98627, 0.013573, 2.024563], [1.98627, 2.021293, 0.016843], [-0.006848, 0.010492, 4.01498], [-0.008354, 2.010723, 6.002953], [1.988279, 0.015367, 6.007456], [1.990861, 2.010359, 4.011792], [-0.011204, 0.014848, 7.999117], [-0.009928, 2.021293, 10.000245], [2.053683, 0.136446, 9.932831], [2.001068, 2.045691, 7.96844], [-0.006848, 4.01171, 0.013762], [-0.008354, 5.999683, 2.013993], [1.990861, 4.008522, 2.013629], [1.988279, 6.004186, 0.018637], [-0.006454, 3.987439, 3.990709], [-0.011437, 5.994319, 5.997589], [1.986977, 4.014272, 5.99906], [1.986977, 5.99579, 4.017542], [-0.008966, 4.005945, 8.003048], [-0.011723, 6.004186, 9.998236], [1.994428, 4.023261, 9.992087], [1.985677, 6.00761, 8.004172], [-0.011204, 7.995847, 0.018118], [-0.009928, 9.996974, 2.024563], [2.001068, 7.965169, 2.048961], [2.053683, 9.929561, 0.139716], [-0.008966, 7.999778, 4.009215], [-0.011723, 9.994966, 6.007456], [1.985677, 8.000901, 6.010881], [1.994428, 9.988817, 4.026532], [-0.025019, 7.978652, 7.981922], [-0.132801, 9.929561, 9.932831], [1.96985, 8.016618, 10.016664], [1.96985, 10.013394, 8.019888], [3.987397, 0.014848, 0.018118], [3.991146, 2.010378, 2.013648], [5.983561, 0.011999, 2.013993], [5.983561, 2.010723, 0.015269], [3.983466, 0.01261, 4.009215], [3.993411, 2.016899, 5.994268], [5.988925, 0.015081, 5.997589], [5.989096, 2.003439, 4.002012], [4.004593, 0.028663, 7.981922], [4.018075, 2.045691, 9.985446], [5.979058, 0.015367, 9.998236], [5.992247, 2.016899, 7.993104], [3.983466, 4.005945, 0.01588], [3.993411, 5.990997, 2.020169], [5.989096, 3.998741, 2.00671], [5.988925, 5.994319, 0.018352], [3.987617, 4.006623, 4.009893], [3.984287, 6.006385, 6.009656], [5.98565, 4.005645, 6.000864], [5.98565, 5.997594, 4.008915], [3.996258, 4.018418, 7.990256], [3.982343, 6.00761, 10.000838], [5.987454, 4.014272, 9.999537], [5.976859, 6.006385, 8.002227], [4.004593, 7.978652, 0.031933], [4.018075, 9.982176, 2.048961], [5.992247, 7.989834, 2.020169], [5.979058, 9.994966, 0.018637], [3.996258, 7.986986, 4.021688], [3.982343, 9.997568, 6.010881], [5.976859, 7.998957, 6.009656], [5.987454, 9.996267, 4.017542], [3.969247, 8.013997, 8.017267], [3.966627, 10.013394, 10.016664], [5.975634, 8.000901, 10.000838], [5.975634, 9.997568, 8.004172], [7.971534, 0.010492, 0.013762], [7.991692, 2.002252, 2.005522], [10.017646, -0.002506, 1.968869], [10.017646, 1.965599, 0.000765], [7.995805, 0.010098, 3.990709], [7.984503, 2.003439, 5.997419], [9.972521, 0.011999, 6.002953], [9.980992, 2.002252, 3.994823], [7.977299, 0.01261, 8.003048], [7.974722, 2.010359, 9.995653], [9.961952, 0.013573, 10.000245], [9.972866, 2.010378, 7.995369], [7.995805, 3.987439, 0.013369], [7.984503, 5.994148, 2.00671], [9.980992, 3.991552, 2.005522], [9.972521, 5.999683, 0.015269], [7.979854, 4.00339, 4.006661], [7.9776, 5.997594, 6.000864], [9.979805, 3.998741, 5.997419], [9.979805, 5.994148, 4.002012], [7.976621, 4.006623, 7.998898], [7.968972, 5.99579, 9.999537], [9.972885, 4.008522, 9.995653], [9.966345, 5.990997, 7.993104], [7.977299, 7.999778, 0.01588], [7.974722, 9.992383, 2.013629], [9.972866, 7.992098, 2.013648], [9.961952, 9.996974, 0.016843], [7.976621, 7.995628, 4.009893], [7.968972, 9.996267, 5.99906], [9.966345, 7.989834, 5.994268], [9.972885, 9.992383, 4.011792], [7.964826, 7.986986, 7.990256], [7.959983, 9.988817, 9.992087], [9.937553, 7.965169, 9.985446], [9.937553, 9.982176, 7.96844]]}}, {"cell": "grain with one F", "site": "interstitial, 4 neighbours at 1.99 Å and the next at 3.31", "energy_from_the_grain_eV": 0.29, "k_mesh": [8, 8, 8], "energy_eV": -59173.35577124267, "stress_GPa": [[-0.7577, 0.0, -0.0], [0.0, -0.7577, -0.0], [-0.0, -0.0, -0.7577]], "total_site_moment_bohr_magnetons": 0.0, "start_made_by": "relaxation in the learned potential PET-OMat", "start_angstrom": {"symbols": ["Al", "Al", "Al", "Al", "Al", "Al", "Al", "Al", "Al", "Al", "Al", "Al", "Al", "Al", "Al", "Al", "Al", "Al", "Al", "Al", "Al", "Al", "Al", "Al", "Al", "Al", "Al", "Al", "Al", "Al", "Al", "Al", "Al", "Al", "Al", "Al", "Al", "Al", "Al", "Al", "Al", "Al", "Al", "Al", "Al", "Al", "Al", "Al", "Al", "Al", "Al", "Al", "Al", "Al", "Al", "Al", "Al", "Al", "Al", "Al", "Al", "Al", "Al", "Al", "Al", "Al", "Al", "Al", "Al", "Al", "Al", "Al", "Al", "Al", "Al", "Al", "Al", "Al", "Al", "Al", "Al", "Al", "Al", "Al", "Al", "Al", "Al", "Al", "Al", "Al", "Al", "Al", "Al", "Al", "Al", "Al", "Al", "Al", "Al", "Al", "Al", "Al", "Al", "Al", "Al", "Al", "Al", "Al", "F"], "cell": [[11.9796, 0.0, 0.0], [0.0, 11.9796, 0.0], [0.0, 0.0, 11.9796]], "positions": [[-0.003266, 0.002617, 0.005677], [-0.075217, 2.012863, 2.078639], [1.997745, 0.002617, 2.006688], [1.818705, 2.160368, 0.184717], [-0.00657, -0.00553, 4.003381], [-0.00657, 1.989474, 6.008863], [1.984728, -0.010401, 5.996341], [1.984728, 1.994345, 4.015903], [-0.075217, -0.028919, 7.933605], [-0.003266, 1.981327, 10.006567], [1.818705, -0.176423, 9.827526], [1.997745, 1.981327, 8.005556], [-0.075217, 4.054289, 0.037213], [-0.020509, 6.006779, 2.023932], [1.96621, 4.054289, 2.078639], [1.984728, 5.991553, 0.018695], [-0.020509, 3.999582, 4.031129], [-0.008405, 5.979172, 6.008722], [1.989599, 3.985643, 6.008863], [1.985568, 5.998974, 4.023323], [-0.00015, 3.979223, 8.008671], [-0.00657, 5.979031, 9.99842], [1.997745, 3.982338, 10.006567], [1.989599, 5.979031, 8.002251], [-0.00657, 7.984513, 0.013824], [-0.00015, 9.984321, 2.003573], [1.989599, 7.984513, 2.009992], [1.997745, 9.981206, 0.005677], [-0.008405, 7.984372, 4.003522], [-0.020509, 9.963962, 5.981115], [1.985568, 7.964571, 5.98892], [1.989599, 9.977902, 4.003381], [-0.020509, 7.956765, 7.988312], [-0.075217, 9.909255, 9.975031], [1.984728, 7.971991, 9.993549], [1.96621, 9.909255, 7.933605], [4.155496, -0.176423, 0.184717], [3.976456, 1.981327, 2.006688], [6.049418, -0.028919, 2.078639], [5.977467, 1.981327, 0.005677], [3.989473, -0.010401, 4.015903], [3.989473, 1.994345, 5.996341], [5.980771, -0.00553, 6.008863], [5.980771, 1.989474, 4.003381], [3.976456, 0.002617, 8.005556], [4.155496, 2.160368, 9.827526], [5.977467, 0.002617, 10.006567], [6.049418, 2.012863, 7.933605], [3.976456, 3.982338, 0.005677], [3.984602, 5.979031, 2.009992], [5.974351, 3.979223, 2.003573], [5.980771, 5.979031, 0.013824], [3.984602, 3.985643, 4.003381], [3.988633, 5.998974, 5.98892], [5.99471, 3.999582, 5.981115], [5.982605, 5.979172, 4.003522], [4.007991, 4.054289, 7.933605], [3.989473, 5.991553, 9.993549], [6.049418, 4.054289, 9.975031], [5.99471, 6.006779, 7.988312], [3.989473, 7.971991, 0.018695], [4.007991, 9.909255, 2.078639], [5.99471, 7.956765, 2.023932], [6.049418, 9.909255, 0.037213], [3.988633, 7.964571, 4.023323], [3.984602, 9.977902, 6.008863], [5.982605, 7.984372, 6.008722], [5.99471, 9.963962, 4.031129], [3.984602, 7.984513, 8.002251], [3.976456, 9.981206, 10.006567], [5.980771, 7.984513, 9.99842], [5.974351, 9.984321, 8.008671], [7.986681, -0.010401, 0.018695], [7.97416, 1.989474, 2.009992], [9.979641, -0.00553, 2.009992], [9.96712, 1.994345, 0.018695], [7.994102, -0.00956, 4.023323], [7.994102, 1.993504, 5.98892], [9.959699, -0.00956, 5.98892], [9.959699, 1.993504, 4.023323], [7.97416, -0.00553, 8.002251], [7.986681, 1.994345, 9.993549], [9.96712, -0.010401, 9.993549], [9.979641, 1.989474, 8.002251], [7.97416, 3.985643, 0.013824], [7.9743, 5.979172, 2.011827], [9.951894, 3.999582, 2.023932], [9.959699, 5.998974, 0.017854], [7.9743, 3.987477, 4.003522], [7.982259, 5.987131, 6.000763], [9.979501, 3.987477, 6.008722], [9.971542, 5.987131, 4.01148], [8.001907, 3.999582, 7.988312], [7.994102, 5.998974, 9.99439], [9.979641, 3.985643, 9.99842], [9.979501, 5.979172, 8.000417], [7.994102, 7.964571, 0.017854], [8.001907, 9.963962, 2.023932], [9.979501, 7.984372, 2.011827], [9.979641, 9.977902, 0.013824], [7.982259, 7.976414, 4.01148], [7.9743, 9.976067, 6.008722], [9.971542, 7.976414, 6.000763], [9.979501, 9.976067, 4.003522], [7.9743, 7.984372, 8.000417], [7.97416, 9.977902, 9.99842], [9.959699, 7.964571, 9.99439], [9.951894, 9.963962, 7.988312], [2.9871, 0.991972, -0.983678]]}, "relaxed_by_dft_angstrom": {"symbols": ["Al", "Al", "Al", "Al", "Al", "Al", "Al", "Al", "Al", "Al", "Al", "Al", "Al", "Al", "Al", "Al", "Al", "Al", "Al", "Al", "Al", "Al", "Al", "Al", "Al", "Al", "Al", "Al", "Al", "Al", "Al", "Al", "Al", "Al", "Al", "Al", "Al", "Al", "Al", "Al", "Al", "Al", "Al", "Al", "Al", "Al", "Al", "Al", "Al", "Al", "Al", "Al", "Al", "Al", "Al", "Al", "Al", "Al", "Al", "Al", "Al", "Al", "Al", "Al", "Al", "Al", "Al", "Al", "Al", "Al", "Al", "Al", "Al", "Al", "Al", "Al", "Al", "Al", "Al", "Al", "Al", "Al", "Al", "Al", "Al", "Al", "Al", "Al", "Al", "Al", "Al", "Al", "Al", "Al", "Al", "Al", "Al", "Al", "Al", "Al", "Al", "Al", "Al", "Al", "Al", "Al", "Al", "Al", "F"], "cell": [[11.9796, 0.0, 0.0], [0.0, 11.9796, 0.0], [0.0, 0.0, 11.9796]], "positions": [[-0.013305, -0.001038, 0.009332], [-0.058649, 2.005159, 2.062071], [1.99409, -0.001038, 2.016727], [1.835822, 2.14325, 0.1676], [-0.009652, -0.007728, 4.00974], [-0.009652, 1.991673, 6.002504], [1.986122, -0.009006, 5.997895], [1.986122, 1.99295, 4.014349], [-0.058649, -0.021215, 7.950173], [-0.013305, 1.984983, 10.002911], [1.835822, -0.159306, 9.844644], [1.99409, 1.984983, 7.995517], [-0.058649, 4.037721, 0.029509], [-0.020756, 5.996858, 2.024178], [1.973913, 4.037721, 2.062071], [1.986122, 5.989999, 0.0173], [-0.020756, 3.999829, 4.021207], [-0.007133, 5.981466, 6.006428], [1.9874, 3.988724, 6.002504], [1.98629, 5.993464, 4.017813], [-0.002124, 3.981196, 8.006698], [-0.009652, 5.98539, 9.996221], [1.99409, 3.992377, 10.002911], [1.9874, 5.98539, 7.99917], [-0.009652, 7.978154, 0.016022], [-0.002124, 9.982348, 2.005546], [1.9874, 7.978154, 2.013074], [1.99409, 9.971167, 0.009332], [-0.007133, 7.982079, 4.005815], [-0.020756, 9.963716, 5.991036], [1.98629, 7.970081, 5.99443], [1.9874, 9.97482, 4.00974], [-0.020756, 7.966687, 7.988065], [-0.058649, 9.925823, 9.982735], [1.986122, 7.973545, 9.994944], [1.973913, 9.925823, 7.950173], [4.138379, -0.159306, 0.1676], [3.980111, 1.984983, 2.016727], [6.03285, -0.021215, 2.062071], [5.987506, 1.984983, 0.009332], [3.988079, -0.009006, 4.014349], [3.988079, 1.99295, 5.997895], [5.983853, -0.007728, 6.002504], [5.983853, 1.991673, 4.00974], [3.980111, -0.001038, 7.995517], [4.138379, 2.14325, 9.844644], [5.987506, -0.001038, 10.002911], [6.03285, 2.005159, 7.950173], [3.980111, 3.992377, 0.009332], [3.986801, 5.98539, 2.013074], [5.976325, 3.981196, 2.005546], [5.983853, 5.98539, 0.016022], [3.986801, 3.988724, 4.00974], [3.987911, 5.993464, 5.99443], [5.994957, 3.999829, 5.991036], [5.981334, 5.981466, 4.005815], [4.000288, 4.037721, 7.950173], [3.988079, 5.989999, 9.994944], [6.03285, 4.037721, 9.982735], [5.994957, 5.996858, 7.988065], [3.988079, 7.973545, 0.0173], [4.000288, 9.925823, 2.062071], [5.994957, 7.966687, 2.024178], [6.03285, 9.925823, 0.029509], [3.987911, 7.970081, 4.017813], [3.986801, 9.97482, 6.002504], [5.981334, 7.982079, 6.006428], [5.994957, 9.963716, 4.021207], [3.986801, 7.978154, 7.99917], [3.980111, 9.971167, 10.002911], [5.983853, 7.978154, 9.996221], [5.976325, 9.982348, 8.006698], [7.985128, -0.009006, 0.0173], [7.980519, 1.991673, 2.013074], [9.973282, -0.007728, 2.013074], [9.968673, 1.99295, 0.0173], [7.988592, -0.008838, 4.017813], [7.988592, 1.992782, 5.99443], [9.965209, -0.008838, 5.99443], [9.965209, 1.992782, 4.017813], [7.980519, -0.007728, 7.99917], [7.985128, 1.99295, 9.994944], [9.968673, -0.009006, 9.994944], [9.973282, 1.991673, 7.99917], [7.980519, 3.988724, 0.016022], [7.976594, 5.981466, 2.010555], [9.961815, 3.999829, 2.024178], [9.965209, 5.993464, 0.017132], [7.976594, 3.986205, 4.005815], [7.982242, 5.987113, 6.000781], [9.977207, 3.986205, 6.006428], [9.971559, 5.987113, 4.011463], [7.991986, 3.999829, 7.988065], [7.988592, 5.993464, 9.995112], [9.973282, 3.988724, 9.996221], [9.977207, 5.981466, 8.001689], [7.988592, 7.970081, 0.017132], [7.991986, 9.963716, 2.024178], [9.977207, 7.982079, 2.010555], [9.973282, 9.97482, 0.016022], [7.982242, 7.976431, 4.011463], [7.976594, 9.977339, 6.006428], [9.971559, 7.976431, 6.000781], [9.977207, 9.977339, 4.005815], [7.976594, 7.982079, 8.001689], [7.980519, 9.97482, 9.996221], [9.965209, 7.970081, 9.995112], [9.961815, 9.963716, 7.988065], [2.9871, 0.991972, -0.983678]]}}, {"cell": "clean Σ5(210) tilt boundary", "dft_version": "0.2.0", "k_mesh": [6, 6, 3], "energy_eV": -47550.19484533505, "stress_GPa": [[1.1474, -0.0081, -0.0305], [-0.0081, 1.0438, -0.0202], [-0.0305, -0.0202, -0.1638]], "total_site_moment_bohr_magnetons": 0.0, "start_made_by": "relaxation in the learned potential PET-OMat", "start_angstrom": {"symbols": ["Al", "Al", "Al", "Al", "Al", "Al", "Al", "Al", "Al", "Al", "Al", "Al", "Al", "Al", "Al", "Al", "Al", "Al", "Al", "Al", "Al", "Al", "Al", "Al", "Al", "Al", "Al", "Al", "Al", "Al", "Al", "Al", "Al", "Al", "Al", "Al", "Al", "Al", "Al", "Al", "Al", "Al", "Al", "Al", "Al", "Al", "Al", "Al", "Al", "Al", "Al", "Al", "Al", "Al", "Al", "Al", "Al", "Al", "Al", "Al", "Al", "Al", "Al", "Al", "Al", "Al", "Al", "Al", "Al", "Al", "Al", "Al", "Al", "Al", "Al", "Al", "Al", "Al", "Al", "Al", "Al", "Al", "Al", "Al", "Al", "Al", "Al", "Al"], "cell": [[7.9864, 0.0, 0.0], [0.0, 8.929067, 0.0], [1.963323, -0.967316, 20.647925]], "positions": [[3.969121, 7.983656, 16.327994], [3.970422, 5.319845, 17.03033], [1.972177, 7.093885, 17.963649], [1.97211, 4.444408, 18.904418], [3.968736, 6.201106, 19.753597], [9.958331, -0.945847, 20.659217], [2.005004, 1.803582, 0.916911], [4.00163, 3.560279, 1.76609], [4.001562, 0.910802, 2.706859], [2.003317, 2.684842, 3.640178], [2.004619, 0.021032, 4.342514], [1.979569, 6.159783, 15.052795], [3.98274, 8.010216, 13.777139], [1.985715, 0.882248, 13.066823], [1.986866, 7.1207, 12.142896], [3.984285, 0.014464, 11.191094], [7.97837, 6.23461, 10.335254], [1.989455, 7.990224, 9.479414], [3.986874, 0.883988, 8.527612], [3.988024, 7.122439, 7.603685], [1.990999, -0.005528, 6.893369], [3.99417, 1.844905, 5.617713], [5.965721, 3.519122, 16.327994], [5.967022, 0.855312, 17.03033], [3.968777, 2.629352, 17.963649], [3.96871, -0.020125, 18.904418], [5.965336, 1.736572, 19.753597], [3.968531, 3.518686, 20.659217], [4.001604, 6.268115, 0.916911], [5.99823, 8.024813, 1.76609], [5.998162, 5.375336, 2.706859], [3.999917, 7.149376, 3.640178], [4.001219, 4.485565, 4.342514], [3.976169, 1.695249, 15.052795], [5.97934, 3.545683, 13.777139], [3.982315, 5.346782, 13.066823], [3.983466, 2.656167, 12.142896], [5.980885, 4.478997, 11.191094], [1.98857, 1.770077, 10.335254], [3.986055, 3.52569, 9.479414], [5.983474, 5.348521, 8.527612], [5.984624, 2.657906, 7.603685], [3.987599, 4.459005, 6.893369], [5.99077, 6.309438, 5.617713], [7.962321, 7.983656, 16.327994], [7.963622, 5.319845, 17.03033], [5.965377, 7.093885, 17.963649], [5.96531, 4.444408, 18.904418], [7.961936, 6.201106, 19.753597], [5.965131, -0.945847, 20.659217], [5.998204, 1.803582, 0.916911], [7.99483, 3.560279, 1.76609], [7.994762, 0.910802, 2.706859], [5.996517, 2.684842, 3.640178], [5.997819, 0.021032, 4.342514], [5.972769, 6.159783, 15.052795], [7.97594, 8.010216, 13.777139], [5.978915, 0.882248, 13.066823], [5.980066, 7.1207, 12.142896], [7.977485, 0.014464, 11.191094], [3.98517, 6.23461, 10.335254], [5.982655, 7.990224, 9.479414], [7.980074, 0.883988, 8.527612], [7.981224, 7.122439, 7.603685], [5.984199, -0.005528, 6.893369], [7.98737, 1.844905, 5.617713], [1.972521, 3.519122, 16.327994], [1.973822, 0.855312, 17.03033], [7.961977, 2.629352, 17.963649], [7.96191, -0.020125, 18.904418], [1.972136, 1.736572, 19.753597], [7.961731, 3.518686, 20.659217], [7.994804, 6.268115, 0.916911], [2.00503, 8.024813, 1.76609], [2.004962, 5.375336, 2.706859], [7.993117, 7.149376, 3.640178], [7.994419, 4.485565, 4.342514], [7.969369, 1.695249, 15.052795], [1.98614, 3.545683, 13.777139], [7.975515, 5.346782, 13.066823], [7.976666, 2.656167, 12.142896], [1.987685, 4.478997, 11.191094], [5.98177, 1.770077, 10.335254], [7.979255, 3.52569, 9.479414], [1.990274, 5.348521, 8.527612], [1.991424, 2.657906, 7.603685], [7.980799, 4.459005, 6.893369], [1.99757, 6.309438, 5.617713]]}, "relaxed_by_dft_angstrom": {"symbols": ["Al", "Al", "Al", "Al", "Al", "Al", "Al", "Al", "Al", "Al", "Al", "Al", "Al", "Al", "Al", "Al", "Al", "Al", "Al", "Al", "Al", "Al", "Al", "Al", "Al", "Al", "Al", "Al", "Al", "Al", "Al", "Al", "Al", "Al", "Al", "Al", "Al", "Al", "Al", "Al", "Al", "Al", "Al", "Al", "Al", "Al", "Al", "Al", "Al", "Al", "Al", "Al", "Al", "Al", "Al", "Al", "Al", "Al", "Al", "Al", "Al", "Al", "Al", "Al", "Al", "Al", "Al", "Al", "Al", "Al", "Al", "Al", "Al", "Al", "Al", "Al", "Al", "Al", "Al", "Al", "Al", "Al", "Al", "Al", "Al", "Al", "Al", "Al"], "cell": [[7.9864, 0.0, 0.0], [0.0, 8.929067, 0.0], [1.963323, -0.967316, 20.647925]], "positions": [[3.97259, 7.97898, 16.325213], [3.972203, 5.308927, 17.015453], [1.974022, 7.07277, 17.953382], [1.972997, 4.421212, 18.898987], [3.969067, 6.188509, 19.753048], [9.958331, -0.945848, 20.659217], [2.004673, 1.816178, 0.91746], [4.000743, 3.583476, 1.771521], [3.999718, 0.931918, 2.717126], [2.001537, 2.695761, 3.655055], [2.00115, 0.025707, 4.345295], [1.978063, 6.17674, 15.056726], [3.980667, 8.007582, 13.782592], [1.9841, 0.87279, 13.089037], [1.985766, 7.104908, 12.143829], [3.983712, 0.001213, 11.19996], [7.97837, 6.234611, 10.335254], [1.990027, 8.003474, 9.470548], [3.987973, 0.89978, 8.526679], [3.98964, 7.131898, 7.581471], [1.993072, -0.002894, 6.887916], [3.995676, 1.827947, 5.613782], [5.96919, 3.514447, 16.325213], [5.968803, 0.844393, 17.015453], [3.970622, 2.608236, 17.953382], [3.969597, -0.043322, 18.898987], [5.965667, 1.723976, 19.753048], [3.968531, 3.518686, 20.659217], [4.001273, 6.280712, 0.91746], [5.997343, 8.04801, 1.771521], [5.996318, 5.396451, 2.717126], [3.998137, 7.160294, 3.655055], [3.99775, 4.490241, 4.345295], [3.974663, 1.712207, 15.056726], [5.977267, 3.543048, 13.782592], [3.9807, 5.337323, 13.089037], [3.982366, 2.640374, 12.143829], [5.980312, 4.465747, 11.19996], [1.98857, 1.770077, 10.335254], [3.986627, 3.538941, 9.470548], [5.984573, 5.364313, 8.526679], [5.98624, 2.667364, 7.581471], [3.989672, 4.461639, 6.887916], [5.992276, 6.292481, 5.613782], [7.96579, 7.97898, 16.325213], [7.965403, 5.308927, 17.015453], [5.967222, 7.07277, 17.953382], [5.966197, 4.421212, 18.898987], [7.962267, 6.188509, 19.753048], [5.965131, -0.945848, 20.659217], [5.997873, 1.816178, 0.91746], [7.993943, 3.583476, 1.771521], [7.992918, 0.931918, 2.717126], [5.994737, 2.695761, 3.655055], [5.99435, 0.025707, 4.345295], [5.971263, 6.17674, 15.056726], [7.973867, 8.007582, 13.782592], [5.9773, 0.87279, 13.089037], [5.978966, 7.104908, 12.143829], [7.976912, 0.001213, 11.19996], [3.98517, 6.234611, 10.335254], [5.983227, 8.003474, 9.470548], [7.981173, 0.89978, 8.526679], [7.98284, 7.131898, 7.581471], [5.986272, -0.002894, 6.887916], [7.988876, 1.827947, 5.613782], [1.97599, 3.514447, 16.325213], [1.975603, 0.844393, 17.015453], [7.963822, 2.608236, 17.953382], [7.962797, -0.043322, 18.898987], [1.972467, 1.723976, 19.753048], [7.961731, 3.518686, 20.659217], [7.994473, 6.280712, 0.91746], [2.004143, 8.04801, 1.771521], [2.003118, 5.396451, 2.717126], [7.991337, 7.160294, 3.655055], [7.99095, 4.490241, 4.345295], [7.967863, 1.712207, 15.056726], [1.984067, 3.543048, 13.782592], [7.9739, 5.337323, 13.089037], [7.975566, 2.640374, 12.143829], [1.987112, 4.465747, 11.19996], [5.98177, 1.770077, 10.335254], [7.979827, 3.538941, 9.470548], [1.991373, 5.364313, 8.526679], [1.99304, 2.667364, 7.581471], [7.982872, 4.461639, 6.887916], [1.999076, 6.292481, 5.613782]]}}, {"cell": "Σ5(210) tilt boundary with one F", "site": "in place of one Al, 0.7 Å from site 1, with like sites only 2.54 Å apart, 1 neighbour at 1.71 Å and the next at 2.88", "energy_from_the_grain_eV": -0.62, "k_mesh": [6, 6, 3], "energy_eV": -47819.78145812003, "stress_GPa": [[1.1227, -0.0288, -0.0572], [-0.0288, 0.7656, -0.1839], [-0.0572, -0.1839, 0.1426]], "total_site_moment_bohr_magnetons": 0.0, "start_made_by": "relaxation in the learned potential PET-OMat", "start_angstrom": {"symbols": ["Al", "Al", "Al", "Al", "Al", "Al", "Al", "Al", "Al", "Al", "Al", "Al", "F", "Al", "Al", "Al", "Al", "Al", "Al", "Al", "Al", "Al", "Al", "Al", "Al", "Al", "Al", "Al", "Al", "Al", "Al", "Al", "Al", "Al", "Al", "Al", "Al", "Al", "Al", "Al", "Al", "Al", "Al", "Al", "Al", "Al", "Al", "Al", "Al", "Al", "Al", "Al", "Al", "Al", "Al", "Al", "Al", "Al", "Al", "Al", "Al", "Al", "Al", "Al", "Al", "Al", "Al", "Al", "Al", "Al", "Al", "Al", "Al", "Al", "Al", "Al", "Al", "Al", "Al", "Al", "Al", "Al", "Al", "Al", "Al", "Al", "Al", "Al"], "cell": [[7.9864, 0.0, 0.0], [0.0, 8.929067, 0.0], [1.963323, -0.967316, 20.647925]], "positions": [[3.992022, 8.134733, 16.176697], [3.974405, 5.401422, 16.772584], [2.040755, 7.126375, 17.852683], [2.009615, 4.485836, 18.885357], [3.978661, 6.249891, 19.697281], [9.96875, -0.909811, 20.629727], [2.012365, 1.847316, 0.903362], [4.007014, 3.611651, 1.767374], [4.00341, 0.95261, 2.709742], [2.00534, 2.711434, 3.650466], [2.002554, 0.039579, 4.343624], [1.751612, 6.017343, 15.023125], [3.822679, 8.096983, 14.471496], [2.000993, 0.808976, 13.088889], [2.028953, 7.058026, 12.205776], [3.979285, -0.054833, 11.295407], [7.971927, 6.206145, 10.353975], [1.989826, 7.95859, 9.482753], [3.982871, 0.854052, 8.570778], [3.98569, 7.089641, 7.609965], [2.007805, -0.034658, 6.894344], [3.993949, 1.820893, 5.61452], [6.035721, 3.553654, 16.344378], [5.962594, 0.888308, 16.97292], [3.980615, 2.702025, 17.950785], [3.982182, 0.017177, 18.867796], [5.970803, 1.76118, 19.746028], [3.976289, 3.566158, 20.657605], [4.009486, 6.319457, 0.904321], [6.004326, 8.08117, 1.770436], [6.000623, 5.41958, 2.714326], [4.002125, 7.177136, 3.646453], [3.99899, 4.505776, 4.352712], [3.986336, 2.07423, 15.138157], [6.044869, 3.473355, 13.784297], [3.972116, 5.312654, 13.301462], [3.979013, 2.600202, 12.216792], [5.943583, 4.415144, 11.214579], [1.989313, 1.726859, 10.334105], [3.982639, 3.493616, 9.482847], [5.978922, 5.331589, 8.546763], [5.979393, 2.632047, 7.586377], [3.985214, 4.432372, 6.902398], [5.988561, 6.287477, 5.61379], [7.982122, 7.997775, 16.303068], [7.971395, 5.339009, 17.109447], [5.928315, 7.128281, 17.858711], [5.945569, 4.485993, 18.886797], [7.971342, 6.245041, 19.749785], [5.971957, -0.909505, 20.635856], [6.005414, 1.848851, 0.909388], [8.001078, 3.612581, 1.766558], [7.999085, 0.952742, 2.704791], [5.998553, 2.714509, 3.651221], [5.998872, 0.04511, 4.350006], [6.184206, 6.038064, 15.027551], [7.970627, 7.970758, 13.758406], [5.956429, 0.819305, 13.098124], [5.91138, 7.066983, 12.229165], [7.969768, -0.053565, 11.16484], [3.979637, 6.196879, 10.41386], [5.973265, 7.956601, 9.488148], [7.976417, 0.871101, 8.50311], [7.979896, 7.106058, 7.588096], [5.96252, -0.037701, 6.899127], [7.989532, 1.825636, 5.610249], [1.921565, 3.543777, 16.344547], [1.998342, 0.890884, 16.996419], [7.96936, 2.618471, 17.995251], [7.970847, -0.027416, 18.875593], [1.98585, 1.762685, 19.747535], [7.969461, 3.562853, 20.653157], [8.00107, 6.319447, 0.903871], [2.010366, 8.075531, 1.752026], [2.009331, 5.420527, 2.71004], [7.994934, 7.178466, 3.647598], [7.996733, 4.508793, 4.347326], [7.976181, 1.65382, 15.038716], [1.908704, 3.460766, 13.785444], [7.968094, 5.258898, 12.977559], [7.970023, 2.542308, 12.101695], [2.013871, 4.407126, 11.215199], [5.969565, 1.729565, 10.33602], [7.975302, 3.512041, 9.478157], [1.987668, 5.331784, 8.548438], [1.992326, 2.633184, 7.587432], [7.977687, 4.439754, 6.894858], [2.001648, 6.288145, 5.614995]]}, "relaxed_by_dft_angstrom": {"symbols": ["Al", "Al", "Al", "Al", "Al", "Al", "Al", "Al", "Al", "Al", "Al", "Al", "F", "Al", "Al", "Al", "Al", "Al", "Al", "Al", "Al", "Al", "Al", "Al", "Al", "Al", "Al", "Al", "Al", "Al", "Al", "Al", "Al", "Al", "Al", "Al", "Al", "Al", "Al", "Al", "Al", "Al", "Al", "Al", "Al", "Al", "Al", "Al", "Al", "Al", "Al", "Al", "Al", "Al", "Al", "Al", "Al", "Al", "Al", "Al", "Al", "Al", "Al", "Al", "Al", "Al", "Al", "Al", "Al", "Al", "Al", "Al", "Al", "Al", "Al", "Al", "Al", "Al", "Al", "Al", "Al", "Al", "Al", "Al", "Al", "Al", "Al", "Al"], "cell": [[7.9864, 0.0, 0.0], [0.0, 8.929067, 0.0], [1.963323, -0.967316, 20.647925]], "positions": [[3.991786, 8.124114, 16.189493], [3.975797, 5.400463, 16.871158], [2.029575, 7.133394, 17.879789], [1.999628, 4.486751, 18.894873], [3.977433, 6.25029, 19.721299], [9.967543, -0.903563, 20.635432], [2.011514, 1.848509, 0.905358], [4.007003, 3.613116, 1.76448], [4.00421, 0.959664, 2.706329], [2.005272, 2.722506, 3.648374], [2.006797, 0.049596, 4.338999], [1.762251, 6.002804, 15.030317], [3.818176, 8.036983, 14.492892], [1.992605, 0.814015, 13.062672], [2.024483, 7.065684, 12.184], [3.981055, -0.052401, 11.286307], [7.971059, 6.206655, 10.359789], [1.994084, 7.953939, 9.48429], [3.98157, 0.841764, 8.564144], [3.98321, 7.087088, 7.605555], [1.995035, -0.040562, 6.890337], [3.993598, 1.830002, 5.610487], [6.016611, 3.559556, 16.340343], [5.972045, 0.895757, 16.986047], [3.98015, 2.703317, 17.962084], [3.981953, 0.019202, 18.867319], [5.970836, 1.768879, 19.743807], [3.975492, 3.565207, 20.657272], [4.007893, 6.31926, 0.907913], [6.002552, 8.082666, 1.770404], [6.001146, 5.424676, 2.710394], [4.004478, 7.186803, 3.646636], [4.001691, 4.515446, 4.345728], [3.990761, 1.999303, 15.143295], [6.028867, 3.468284, 13.778517], [3.976974, 5.304494, 13.211061], [3.980143, 2.607335, 12.190547], [5.957089, 4.423216, 11.202062], [1.991085, 1.732108, 10.332603], [3.982024, 3.495049, 9.477923], [5.977556, 5.323927, 8.536136], [5.980393, 2.622314, 7.594965], [3.982796, 4.429398, 6.894939], [5.986124, 6.298608, 5.614651], [7.982344, 7.996373, 16.303124], [7.970265, 5.339119, 17.118403], [5.935637, 7.136792, 17.879917], [5.952874, 4.489089, 18.893776], [7.968964, 6.248397, 19.755359], [5.970433, -0.903246, 20.637838], [6.004087, 1.848757, 0.903733], [7.998367, 3.61469, 1.764722], [7.999186, 0.959912, 2.703832], [6.000649, 2.724253, 3.646864], [6.000673, 0.059067, 4.346049], [6.182144, 6.025688, 15.032889], [7.97612, 7.95871, 13.756463], [5.963314, 0.817679, 13.084906], [5.923881, 7.072607, 12.209325], [7.968359, -0.050899, 11.168615], [3.9804, 6.191303, 10.386778], [5.96508, 7.953694, 9.490491], [7.974455, 0.860163, 8.520001], [7.978952, 7.094458, 7.606109], [5.970977, -0.042591, 6.895153], [7.989727, 1.830206, 5.609816], [1.936632, 3.549312, 16.34211], [1.991206, 0.899752, 17.014308], [7.968065, 2.635679, 17.981269], [7.969246, -0.016178, 18.873959], [1.983519, 1.768377, 19.748162], [7.967798, 3.564813, 20.648535], [8.000635, 6.32143, 0.907693], [2.009958, 8.07976, 1.755427], [2.009511, 5.424951, 2.710086], [7.994996, 7.189254, 3.645153], [7.998604, 4.525162, 4.345176], [7.982732, 1.65021, 15.042668], [1.930868, 3.455774, 13.779786], [7.971991, 5.259007, 12.981113], [7.970507, 2.547754, 12.115627], [1.999765, 4.417033, 11.201061], [5.966968, 1.733465, 10.339155], [7.974127, 3.499891, 9.481832], [1.986219, 5.323502, 8.538863], [1.988907, 2.622518, 7.592165], [7.977813, 4.429072, 6.892045], [2.001201, 6.2949, 5.616055]]}}, {"cell": "Σ5(210) tilt boundary with one F", "site": "interstitial, 3 neighbours at 1.85–2.21 Å and the next at 2.90", "energy_from_the_grain_eV": -0.568, "k_mesh": [6, 6, 3], "energy_eV": -48360.12319992133, "stress_GPa": [[0.599, -0.1505, 0.1471], [-0.1505, 0.3826, 0.06], [0.1471, 0.06, -0.8315]], "total_site_moment_bohr_magnetons": 0.0, "start_made_by": "relaxation in the learned potential PET-OMat", "start_angstrom": {"symbols": ["Al", "Al", "Al", "Al", "Al", "Al", "Al", "Al", "Al", "Al", "Al", "Al", "Al", "Al", "Al", "Al", "Al", "Al", "Al", "Al", "Al", "Al", "Al", "Al", "Al", "Al", "Al", "Al", "Al", "Al", "Al", "Al", "Al", "Al", "Al", "Al", "Al", "Al", "Al", "Al", "Al", "Al", "Al", "Al", "Al", "Al", "Al", "Al", "Al", "Al", "Al", "Al", "Al", "Al", "Al", "Al", "Al", "Al", "Al", "Al", "Al", "Al", "Al", "Al", "Al", "Al", "Al", "Al", "Al", "Al", "Al", "Al", "Al", "Al", "Al", "Al", "Al", "Al", "Al", "Al", "Al", "Al", "Al", "Al", "Al", "Al", "Al", "Al", "F"], "cell": [[7.9864, 0.0, 0.0], [0.0, 8.929067, 0.0], [1.963323, -0.967316, 20.647925]], "positions": [[3.851718, 7.932246, 16.389253], [3.926674, 5.289468, 17.039196], [1.888939, 7.070642, 17.989887], [1.924185, 4.435161, 18.930226], [3.924058, 6.197018, 19.764514], [9.914393, -0.937646, 20.683167], [1.963306, 1.827742, 0.939028], [3.964533, 3.597836, 1.789929], [3.964575, 0.943919, 2.723621], [1.976414, 2.708681, 3.661392], [1.969024, 0.036058, 4.340104], [1.898052, 6.149253, 15.082747], [3.868833, 7.850853, 13.825658], [2.052784, 0.891795, 13.071675], [1.989741, 7.10052, 12.071944], [4.048326, 0.013127, 11.237135], [8.011194, 6.273633, 10.296969], [2.065433, 8.0289, 9.433711], [4.048255, 0.926908, 8.527762], [4.040194, 7.162474, 7.566247], [2.062074, 0.026877, 6.872796], [4.000103, 1.845754, 5.607653], [5.932681, 3.476503, 16.310447], [5.934494, 0.842093, 17.153612], [3.911123, 2.617588, 17.974553], [3.912533, -0.039247, 18.938162], [5.915889, 1.740379, 19.79816], [3.923505, 3.530499, 20.678406], [3.95829, 6.29051, 0.922402], [5.958724, 8.058535, 1.78154], [5.960139, 5.410122, 2.726376], [3.970369, 7.171837, 3.652992], [3.963788, 4.50599, 4.345206], [3.82894, 1.909777, 15.179848], [6.049021, 3.628779, 13.749079], [3.98039, 5.310921, 13.034145], [4.050331, 2.678914, 12.100259], [6.031024, 4.511494, 11.155601], [2.063741, 1.793824, 10.301416], [4.039371, 3.569922, 9.437785], [6.035102, 5.403815, 8.498107], [6.027866, 2.705254, 7.528157], [4.032237, 4.496734, 6.87667], [6.000012, 6.313099, 5.606316], [7.910621, 8.019499, 16.321307], [7.882462, 5.335225, 17.031634], [5.908374, 7.071434, 17.956362], [5.911106, 4.418088, 18.896687], [7.902337, 6.192958, 19.774399], [5.922027, -0.937374, 20.669194], [5.956626, 1.826064, 0.935869], [7.953619, 3.594498, 1.77959], [7.955988, 0.944889, 2.728891], [5.966437, 2.709308, 3.666261], [5.959531, 0.036803, 4.343304], [5.930386, 6.205617, 15.055423], [8.04359, 8.041463, 13.759168], [6.167874, 0.958765, 12.860851], [5.994512, 7.144535, 12.162761], [8.086127, 0.029394, 11.133202], [4.038669, 6.262612, 10.309867], [6.03778, 8.040783, 9.461173], [8.046645, 0.932258, 8.480691], [8.032208, 7.168602, 7.552974], [6.031996, 0.024253, 6.8786], [7.999978, 1.844562, 5.600426], [1.875119, 3.579485, 16.356481], [1.939812, 0.864826, 17.055555], [7.916969, 2.6284, 17.997637], [7.927853, -0.040167, 18.929438], [1.927354, 1.736301, 19.778757], [7.914849, 3.533049, 20.680231], [7.951808, 6.295877, 0.932696], [1.967559, 8.05827, 1.778492], [1.966891, 5.409236, 2.721225], [7.9639, 7.173652, 3.659622], [7.960108, 4.502592, 4.338847], [8.055673, 1.762833, 15.062728], [2.014969, 3.559622, 13.786264], [7.999649, 5.375613, 13.052454], [8.068638, 2.703768, 12.089384], [2.035125, 4.483411, 11.165848], [6.054464, 1.827993, 10.236251], [8.043433, 3.57471, 9.429259], [2.040404, 5.397767, 8.50644], [2.041987, 2.695033, 7.556435], [8.034171, 4.49684, 6.871637], [2.008612, 6.31471, 5.603134], [5.160964, 0.694187, 14.374769]]}, "relaxed_by_dft_angstrom": {"symbols": ["Al", "Al", "Al", "Al", "Al", "Al", "Al", "Al", "Al", "Al", "Al", "Al", "Al", "Al", "Al", "Al", "Al", "Al", "Al", "Al", "Al", "Al", "Al", "Al", "Al", "Al", "Al", "Al", "Al", "Al", "Al", "Al", "Al", "Al", "Al", "Al", "Al", "Al", "Al", "Al", "Al", "Al", "Al", "Al", "Al", "Al", "Al", "Al", "Al", "Al", "Al", "Al", "Al", "Al", "Al", "Al", "Al", "Al", "Al", "Al", "Al", "Al", "Al", "Al", "Al", "Al", "Al", "Al", "Al", "Al", "Al", "Al", "Al", "Al", "Al", "Al", "Al", "Al", "Al", "Al", "Al", "Al", "Al", "Al", "Al", "Al", "Al", "Al", "F"], "cell": [[7.9864, 0.0, 0.0], [0.0, 8.929067, 0.0], [1.963323, -0.967316, 20.647925]], "positions": [[3.878492, 7.889032, 16.385994], [3.932597, 5.271677, 17.054993], [1.895417, 7.067469, 17.982936], [1.925684, 4.43423, 18.926329], [3.926176, 6.192261, 19.771254], [9.917368, -0.940291, 20.680586], [1.965343, 1.821206, 0.936693], [3.966225, 3.593331, 1.789934], [3.969356, 0.948039, 2.725799], [1.976815, 2.716673, 3.659932], [1.971447, 0.045486, 4.338119], [1.914065, 6.150533, 15.071467], [3.902992, 7.876529, 13.809598], [2.052096, 0.90766, 13.060912], [1.999926, 7.114985, 12.081443], [4.042057, 0.022086, 11.220556], [8.013995, 6.272092, 10.300261], [2.048441, 8.031945, 9.442201], [4.035673, 0.92312, 8.517168], [4.02593, 7.161677, 7.57015], [2.041829, 0.030259, 6.872368], [3.997456, 1.853792, 5.604904], [5.94083, 3.473061, 16.312762], [5.942588, 0.836927, 17.17996], [3.918558, 2.6083, 17.973619], [3.914333, -0.044587, 18.932605], [5.919289, 1.732757, 19.799209], [3.926309, 3.526404, 20.676918], [3.960657, 6.28445, 0.927384], [5.961163, 8.054752, 1.781155], [5.963891, 5.411463, 2.720755], [3.972218, 7.179592, 3.652668], [3.971846, 4.514526, 4.344783], [3.841602, 1.938481, 15.160734], [6.03789, 3.629105, 13.752642], [3.993226, 5.333523, 13.020002], [4.045602, 2.697262, 12.098471], [6.032812, 4.517019, 11.155058], [2.055487, 1.795868, 10.30562], [4.033499, 3.568637, 9.442767], [6.026744, 5.394705, 8.494363], [6.019784, 2.696482, 7.543507], [4.021764, 4.495187, 6.87801], [5.996147, 6.319497, 5.602104], [7.901893, 8.010854, 16.321131], [7.887704, 5.326357, 17.035977], [5.919199, 7.070182, 17.979888], [5.918463, 4.412086, 18.903654], [7.909122, 6.19045, 19.776493], [5.925209, -0.941103, 20.678037], [5.957283, 1.820679, 0.933258], [7.954999, 3.58865, 1.775314], [7.960619, 0.946812, 2.721407], [5.971343, 2.715103, 3.661945], [5.968477, 0.046945, 4.341118], [5.939141, 6.182222, 15.061794], [8.052435, 8.041822, 13.763615], [6.15012, 0.957466, 12.880499], [6.005525, 7.15888, 12.144161], [8.067071, 0.03705, 11.143068], [4.03299, 6.267747, 10.302327], [6.025816, 8.03439, 9.458966], [8.033494, 0.927751, 8.484622], [8.021592, 7.164817, 7.566208], [6.020539, 0.018648, 6.877256], [7.994943, 1.859743, 5.599653], [1.881176, 3.565722, 16.351396], [1.951612, 0.850882, 17.032161], [7.925457, 2.61787, 17.990347], [7.932326, -0.0415, 18.931032], [1.932712, 1.731898, 19.769617], [7.918105, 3.524843, 20.674354], [7.953501, 6.288198, 0.933923], [1.969353, 8.05467, 1.780157], [1.971121, 5.409795, 2.721925], [7.965292, 7.179642, 3.656945], [7.964338, 4.513197, 4.333934], [8.06449, 1.758566, 15.049756], [2.014798, 3.578998, 13.778542], [8.000326, 5.381383, 13.05101], [8.058842, 2.704285, 12.097854], [2.030382, 4.492573, 11.164225], [6.045252, 1.818995, 10.252947], [8.036842, 3.570842, 9.433657], [2.028943, 5.395738, 8.505932], [2.028712, 2.694756, 7.566895], [8.021381, 4.496155, 6.86745], [2.002407, 6.327427, 5.604622], [5.130616, 0.691113, 14.39831]]}}, {"cell": "Σ5(210) tilt boundary with one F", "site": "in place of one Al, 0.7 Å from site 1, with like sites only 2.54 Å apart, 1 neighbour at 1.71 Å and the next at 2.94", "energy_from_the_grain_eV": -0.558, "k_mesh": [6, 6, 3], "energy_eV": -47819.71897720629, "stress_GPa": [[1.0951, 0.0084, -0.0347], [0.0084, 0.7696, 0.0978], [-0.0347, 0.0978, 0.1511]], "total_site_moment_bohr_magnetons": 0.0, "start_made_by": "relaxation in the learned potential PET-OMat", "start_angstrom": {"symbols": ["Al", "Al", "Al", "Al", "Al", "Al", "Al", "Al", "Al", "Al", "Al", "Al", "Al", "Al", "Al", "Al", "Al", "Al", "Al", "Al", "Al", "Al", "Al", "Al", "Al", "Al", "Al", "Al", "Al", "Al", "Al", "Al", "Al", "Al", "Al", "Al", "Al", "Al", "Al", "Al", "Al", "Al", "Al", "Al", "Al", "Al", "Al", "Al", "Al", "Al", "Al", "Al", "Al", "Al", "F", "Al", "Al", "Al", "Al", "Al", "Al", "Al", "Al", "Al", "Al", "Al", "Al", "Al", "Al", "Al", "Al", "Al", "Al", "Al", "Al", "Al", "Al", "Al", "Al", "Al", "Al", "Al", "Al", "Al", "Al", "Al", "Al", "Al"], "cell": [[7.9864, 0.0, 0.0], [0.0, 8.929067, 0.0], [1.963323, -0.967316, 20.647925]], "positions": [[3.963973, 7.992999, 16.324731], [3.966434, 5.323837, 17.010282], [1.963781, 7.098525, 17.964418], [1.965642, 4.450878, 18.900444], [3.964162, 6.214978, 19.739752], [9.946484, -0.904751, 20.675781], [1.999553, 1.839811, 0.932124], [4.030965, 3.634371, 1.784156], [4.049349, 0.973834, 2.794645], [1.995948, 2.769179, 3.538368], [1.995635, 0.05648, 4.325879], [1.973373, 6.173061, 15.049512], [3.994055, 7.99117, 13.773895], [1.990126, 0.84544, 13.085162], [1.993643, 7.080244, 12.139653], [3.99204, -0.027254, 11.172572], [7.984679, 6.206815, 10.328117], [1.998021, 7.999265, 9.447305], [4.048645, 0.857785, 8.433061], [4.007799, 7.099665, 7.554655], [2.000036, -0.004159, 6.869012], [3.773161, 1.985424, 5.579148], [5.967554, 3.529652, 16.322278], [5.963779, 0.864877, 17.025578], [3.964618, 2.632236, 17.958696], [3.96526, -0.015182, 18.90574], [5.964305, 1.752949, 19.770351], [3.963821, 3.543537, 20.666273], [4.008489, 6.319509, 0.915397], [5.992632, 8.104812, 1.870833], [5.990587, 5.435701, 2.793534], [4.013418, 7.216585, 3.65358], [3.917468, 4.562375, 4.349005], [3.976038, 1.70766, 15.053933], [5.98365, 3.517245, 13.775774], [3.988105, 5.314994, 13.084108], [3.989648, 2.610058, 12.125905], [5.987198, 4.428684, 11.197087], [1.996314, 1.725006, 10.330444], [4.020324, 3.485449, 9.454139], [5.991323, 5.278979, 8.527005], [5.991745, 2.586387, 7.338098], [3.938285, 4.444808, 6.907987], [5.991973, 5.935093, 5.703766], [7.959057, 8.00108, 16.328602], [7.960173, 5.331933, 17.025705], [5.964769, 7.098585, 17.963136], [5.964725, 4.451268, 18.900549], [7.957255, 6.231383, 19.787901], [5.967976, -0.904371, 20.675415], [5.993304, 1.849041, 0.989261], [7.953735, 3.633227, 1.783947], [7.9293, 0.972513, 2.797987], [5.988436, 2.716403, 3.872356], [5.967258, -0.075083, 5.046762], [5.974411, 6.173466, 15.055659], [7.97545, 7.988774, 13.775902], [5.984432, 0.854632, 13.059108], [5.986519, 7.079254, 12.12972], [7.98488, -0.028233, 11.173763], [3.993979, 6.206445, 10.329607], [5.991066, 7.949062, 9.445022], [7.93714, 0.85834, 8.435989], [7.976406, 7.10016, 7.552414], [5.994679, -0.154112, 6.755578], [8.209936, 1.983273, 5.580151], [1.96398, 3.530203, 16.322326], [1.968975, 0.865508, 17.02519], [7.957731, 2.633988, 17.966846], [7.958324, -0.00954, 18.919894], [1.964697, 1.752412, 19.769761], [7.957028, 3.558492, 20.666881], [7.977519, 6.318005, 0.914884], [1.999421, 8.100753, 1.740402], [1.997667, 5.486686, 2.670887], [7.968697, 7.214831, 3.652998], [8.058354, 4.562313, 4.348641], [7.965587, 1.704934, 15.050236], [1.992115, 3.517806, 13.775428], [7.978959, 5.313494, 13.078747], [7.98363, 2.609616, 12.126328], [1.995179, 4.43048, 11.192367], [5.989863, 1.721203, 10.276422], [7.960929, 3.485921, 9.454859], [1.998223, 5.368352, 8.565274], [1.999419, 2.653103, 7.6705], [8.046067, 4.443834, 6.907769], [1.999203, 6.35685, 5.594066]]}, "relaxed_by_dft_angstrom": {"symbols": ["Al", "Al", "Al", "Al", "Al", "Al", "Al", "Al", "Al", "Al", "Al", "Al", "Al", "Al", "Al", "Al", "Al", "Al", "Al", "Al", "Al", "Al", "Al", "Al", "Al", "Al", "Al", "Al", "Al", "Al", "Al", "Al", "Al", "Al", "Al", "Al", "Al", "Al", "Al", "Al", "Al", "Al", "Al", "Al", "Al", "Al", "Al", "Al", "Al", "Al", "Al", "Al", "Al", "Al", "F", "Al", "Al", "Al", "Al", "Al", "Al", "Al", "Al", "Al", "Al", "Al", "Al", "Al", "Al", "Al", "Al", "Al", "Al", "Al", "Al", "Al", "Al", "Al", "Al", "Al", "Al", "Al", "Al", "Al", "Al", "Al", "Al", "Al"], "cell": [[7.9864, 0.0, 0.0], [0.0, 8.929067, 0.0], [1.963323, -0.967316, 20.647925]], "positions": [[3.967665, 7.998832, 16.324086], [3.968263, 5.332783, 17.015208], [1.968956, 7.104806, 17.965194], [1.966837, 4.46114, 18.901519], [3.965414, 6.219829, 19.750343], [9.94423, -0.904055, 20.675852], [1.999339, 1.836589, 0.93742], [4.014164, 3.625187, 1.775773], [4.042513, 0.966295, 2.762945], [1.999174, 2.775233, 3.550164], [2.000809, 0.070835, 4.32043], [1.977469, 6.168986, 15.049816], [3.991377, 7.985025, 13.773424], [1.989364, 0.844989, 13.08114], [1.992386, 7.081138, 12.131811], [3.991134, -0.031145, 11.174442], [7.982394, 6.201669, 10.333464], [1.993755, 7.989938, 9.446258], [4.037264, 0.847999, 8.451537], [3.995805, 7.087152, 7.576718], [1.997027, -0.011083, 6.866439], [3.781045, 1.997016, 5.584691], [5.968659, 3.533167, 16.323574], [5.965336, 0.867805, 17.021815], [3.967418, 2.638574, 17.964335], [3.966584, -0.010636, 18.914466], [5.963412, 1.759052, 19.761877], [3.964619, 3.547381, 20.671688], [4.01034, 6.310644, 0.916619], [5.993968, 8.100738, 1.861063], [5.992722, 5.428458, 2.764427], [4.006236, 7.214198, 3.633262], [3.941676, 4.568759, 4.346271], [3.977451, 1.704765, 15.051761], [5.983857, 3.515752, 13.77718], [3.986004, 5.314121, 13.080696], [3.988232, 2.607048, 12.135514], [5.985142, 4.428936, 11.197912], [1.992818, 1.723046, 10.334431], [4.011711, 3.483358, 9.468461], [5.988823, 5.28075, 8.535089], [5.989797, 2.584739, 7.432681], [3.949761, 4.432875, 6.907968], [5.993512, 5.993858, 5.71317], [7.962203, 7.999402, 16.323567], [7.962734, 5.335026, 17.025997], [5.964456, 7.104051, 17.96249], [5.965525, 4.460631, 18.900801], [7.957913, 6.237979, 19.784587], [5.97104, -0.904519, 20.67337], [5.994067, 1.853285, 0.962539], [7.97165, 3.624067, 1.775815], [7.940265, 0.965716, 2.772722], [5.991182, 2.722773, 3.7788], [5.956222, -0.046438, 5.058421], [5.977255, 6.163997, 15.052906], [7.976182, 7.985696, 13.772458], [5.983246, 0.852453, 13.058268], [5.985186, 7.079939, 12.1292], [7.98158, -0.030451, 11.174116], [3.992135, 6.19979, 10.332976], [5.989227, 7.949746, 9.444177], [7.942439, 0.84777, 8.453221], [7.983482, 7.086946, 7.570196], [5.993508, -0.143137, 6.760486], [8.198326, 1.991354, 5.585543], [1.968223, 3.532342, 16.322585], [1.972268, 0.868116, 17.023982], [7.959546, 2.638693, 17.960811], [7.958882, -0.005309, 18.909802], [1.966894, 1.758284, 19.761132], [7.957324, 3.556256, 20.663931], [7.976273, 6.310458, 0.917424], [1.999034, 8.09396, 1.743619], [1.999766, 5.480958, 2.681869], [7.978486, 7.214196, 3.63636], [8.043236, 4.566656, 4.34503], [7.9707, 1.699339, 15.045253], [1.989771, 3.513142, 13.776008], [7.979555, 5.313432, 13.078004], [7.981927, 2.608895, 12.13101], [1.993327, 4.431829, 11.190476], [5.98791, 1.720495, 10.299499], [7.963706, 3.483413, 9.468137], [1.994201, 5.346359, 8.552504], [1.995024, 2.642414, 7.683944], [8.028396, 4.429795, 6.906407], [2.001757, 6.358951, 5.594041]]}}, {"cell": "clean Σ9(221) tilt boundary", "dft_version": "0.2.0", "k_mesh": [6, 6, 2], "energy_eV": -51873.95274300951, "stress_GPa": [[0.6653, -0.0, -0.0], [-0.0, 0.4298, -0.0756], [-0.0, -0.0756, -0.1205]], "total_site_moment_bohr_magnetons": 0.0, "start_made_by": "relaxation in the learned potential PET-OMat", "start_angstrom": {"symbols": ["Al", "Al", "Al", "Al", "Al", "Al", "Al", "Al", "Al", "Al", "Al", "Al", "Al", "Al", "Al", "Al", "Al", "Al", "Al", "Al", "Al", "Al", "Al", "Al", "Al", "Al", "Al", "Al", "Al", "Al", "Al", "Al", "Al", "Al", "Al", "Al", "Al", "Al", "Al", "Al", "Al", "Al", "Al", "Al", "Al", "Al", "Al", "Al", "Al", "Al", "Al", "Al", "Al", "Al", "Al", "Al", "Al", "Al", "Al", "Al", "Al", "Al", "Al", "Al", "Al", "Al", "Al", "Al", "Al", "Al", "Al", "Al", "Al", "Al", "Al", "Al", "Al", "Al", "Al", "Al", "Al", "Al", "Al", "Al", "Al", "Al", "Al", "Al", "Al", "Al", "Al", "Al", "Al", "Al", "Al", "Al"], "cell": [[8.470856, 0.0, 0.0], [0.0, 8.470856, 0.0], [-0.0, -1.976533, 22.169873]], "positions": [[0.696981, 6.234235, 17.330133], [2.10879, 0.186205, 16.924385], [0.696981, 1.96728, 18.621892], [2.10879, 4.391044, 18.980704], [0.696981, -1.683618, 19.920353], [2.10879, 0.587889, 20.543976], [0.696981, 2.988031, 21.191383], [2.10879, 5.304702, 21.759375], [0.696981, 1.185464, 0.437215], [2.10879, 3.502134, 1.005208], [0.696981, 5.902277, 1.652615], [2.10879, 8.173784, 2.276238], [0.696981, 2.099122, 3.215887], [2.10879, 4.522885, 3.574698], [0.696981, 6.30396, 5.272205], [2.10879, 0.255931, 4.866457], [0.696981, 2.575184, 16.034259], [2.10879, 4.859469, 15.412936], [0.696981, -1.197228, 14.764753], [2.10879, 1.113983, 14.130154], [0.696981, 3.473735, 13.374828], [2.10879, 5.840253, 12.779496], [0.696981, -0.286709, 12.099228], [2.10879, 2.048191, 11.437266], [0.696981, 4.441974, 10.759324], [2.10879, 6.776875, 10.097363], [0.696981, 0.649913, 9.417095], [2.10879, 3.016431, 8.821762], [0.696981, 5.376183, 8.066436], [2.10879, 7.687393, 7.431838], [0.696981, 1.630697, 6.783655], [2.10879, 3.914982, 6.162332], [3.5206, 6.234235, 17.330133], [4.932409, 0.186205, 16.924385], [3.5206, 1.96728, 18.621892], [4.932409, 4.391044, 18.980704], [3.5206, -1.683618, 19.920353], [4.932409, 0.587889, 20.543976], [3.5206, 2.988031, 21.191383], [4.932409, 5.304702, 21.759375], [3.5206, 1.185464, 0.437215], [4.932409, 3.502134, 1.005208], [3.5206, 5.902277, 1.652615], [4.932409, 8.173784, 2.276238], [3.5206, 2.099122, 3.215887], [4.932409, 4.522885, 3.574698], [3.5206, 6.30396, 5.272205], [4.932409, 0.255931, 4.866457], [3.5206, 2.575184, 16.034259], [4.932409, 4.859469, 15.412936], [3.5206, -1.197228, 14.764753], [4.932409, 1.113983, 14.130154], [3.5206, 3.473735, 13.374828], [4.932409, 5.840253, 12.779496], [3.5206, -0.286709, 12.099228], [4.932409, 2.048191, 11.437266], [3.5206, 4.441974, 10.759324], [4.932409, 6.776875, 10.097363], [3.5206, 0.649913, 9.417095], [4.932409, 3.016431, 8.821762], [3.5206, 5.376183, 8.066436], [4.932409, 7.687393, 7.431838], [3.5206, 1.630697, 6.783655], [4.932409, 3.914982, 6.162332], [6.344218, 6.234235, 17.330133], [7.756028, 0.186205, 16.924385], [6.344218, 1.96728, 18.621892], [7.756028, 4.391044, 18.980704], [6.344218, -1.683618, 19.920353], [7.756028, 0.587889, 20.543976], [6.344218, 2.988031, 21.191383], [7.756028, 5.304702, 21.759375], [6.344218, 1.185464, 0.437215], [7.756028, 3.502134, 1.005208], [6.344218, 5.902277, 1.652615], [7.756028, 8.173784, 2.276238], [6.344218, 2.099122, 3.215887], [7.756028, 4.522885, 3.574698], [6.344218, 6.30396, 5.272205], [7.756028, 0.255931, 4.866457], [6.344218, 2.575184, 16.034259], [7.756028, 4.859469, 15.412936], [6.344218, -1.197228, 14.764753], [7.756028, 1.113983, 14.130154], [6.344218, 3.473735, 13.374828], [7.756028, 5.840253, 12.779496], [6.344218, -0.286709, 12.099228], [7.756028, 2.048191, 11.437266], [6.344218, 4.441974, 10.759324], [7.756028, 6.776875, 10.097363], [6.344218, 0.649913, 9.417095], [7.756028, 3.016431, 8.821762], [6.344218, 5.376183, 8.066436], [7.756028, 7.687393, 7.431838], [6.344218, 1.630697, 6.783655], [7.756028, 3.914982, 6.162332]]}, "relaxed_by_dft_angstrom": {"symbols": ["Al", "Al", "Al", "Al", "Al", "Al", "Al", "Al", "Al", "Al", "Al", "Al", "Al", "Al", "Al", "Al", "Al", "Al", "Al", "Al", "Al", "Al", "Al", "Al", "Al", "Al", "Al", "Al", "Al", "Al", "Al", "Al", "Al", "Al", "Al", "Al", "Al", "Al", "Al", "Al", "Al", "Al", "Al", "Al", "Al", "Al", "Al", "Al", "Al", "Al", "Al", "Al", "Al", "Al", "Al", "Al", "Al", "Al", "Al", "Al", "Al", "Al", "Al", "Al", "Al", "Al", "Al", "Al", "Al", "Al", "Al", "Al", "Al", "Al", "Al", "Al", "Al", "Al", "Al", "Al", "Al", "Al", "Al", "Al", "Al", "Al", "Al", "Al", "Al", "Al", "Al", "Al", "Al", "Al", "Al", "Al"], "cell": [[8.470856, 0.0, 0.0], [0.0, 8.470856, 0.0], [0.0, -1.976533, 22.169873]], "positions": [[0.696981, 6.229001, 17.336479], [2.10879, 0.177222, 16.872557], [0.696981, 1.940327, 18.605692], [2.10879, 4.371226, 19.00581], [0.696981, -1.684727, 19.921226], [2.10879, 0.599334, 20.554629], [0.696981, 2.985345, 21.175423], [2.10879, 5.308832, 21.767718], [0.696981, 1.181334, 0.428872], [2.10879, 3.50482, 1.021167], [0.696981, 5.890831, 1.641961], [2.10879, 8.174893, 2.275364], [0.696981, 2.118939, 3.190781], [2.10879, 4.549839, 3.590899], [0.696981, 6.312944, 5.324033], [2.10879, 0.261165, 4.860111], [0.696981, 2.576846, 16.02574], [2.10879, 4.871409, 15.406802], [0.696981, -1.206397, 14.759712], [2.10879, 1.113511, 14.11714], [0.696981, 3.477314, 13.383515], [2.10879, 5.834682, 12.773413], [0.696981, -0.284554, 12.097152], [2.10879, 2.055143, 11.438552], [0.696981, 4.435023, 10.758039], [2.10879, 6.774719, 10.099438], [0.696981, 0.655483, 9.423177], [2.10879, 3.012851, 8.813076], [0.696981, 5.376655, 8.079451], [2.10879, 7.696562, 7.436878], [0.696981, 1.618757, 6.789789], [2.10879, 3.913319, 6.170851], [3.5206, 6.229001, 17.336479], [4.932409, 0.177222, 16.872557], [3.5206, 1.940327, 18.605692], [4.932409, 4.371226, 19.00581], [3.5206, -1.684727, 19.921226], [4.932409, 0.599334, 20.554629], [3.5206, 2.985345, 21.175423], [4.932409, 5.308832, 21.767718], [3.5206, 1.181334, 0.428872], [4.932409, 3.50482, 1.021167], [3.5206, 5.890831, 1.641961], [4.932409, 8.174893, 2.275364], [3.5206, 2.118939, 3.190781], [4.932409, 4.549839, 3.590899], [3.5206, 6.312944, 5.324033], [4.932409, 0.261165, 4.860111], [3.5206, 2.576846, 16.02574], [4.932409, 4.871409, 15.406802], [3.5206, -1.206397, 14.759712], [4.932409, 1.113511, 14.11714], [3.5206, 3.477314, 13.383515], [4.932409, 5.834682, 12.773413], [3.5206, -0.284554, 12.097152], [4.932409, 2.055143, 11.438552], [3.5206, 4.435023, 10.758039], [4.932409, 6.774719, 10.099438], [3.5206, 0.655483, 9.423177], [4.932409, 3.012851, 8.813076], [3.5206, 5.376655, 8.079451], [4.932409, 7.696562, 7.436878], [3.5206, 1.618757, 6.789789], [4.932409, 3.913319, 6.170851], [6.344218, 6.229001, 17.336479], [7.756028, 0.177222, 16.872557], [6.344218, 1.940327, 18.605692], [7.756028, 4.371226, 19.00581], [6.344218, -1.684727, 19.921226], [7.756028, 0.599334, 20.554629], [6.344218, 2.985345, 21.175423], [7.756028, 5.308832, 21.767718], [6.344218, 1.181334, 0.428872], [7.756028, 3.50482, 1.021167], [6.344218, 5.890831, 1.641961], [7.756028, 8.174893, 2.275364], [6.344218, 2.118939, 3.190781], [7.756028, 4.549839, 3.590899], [6.344218, 6.312944, 5.324033], [7.756028, 0.261165, 4.860111], [6.344218, 2.576846, 16.02574], [7.756028, 4.871409, 15.406802], [6.344218, -1.206397, 14.759712], [7.756028, 1.113511, 14.11714], [6.344218, 3.477314, 13.383515], [7.756028, 5.834682, 12.773413], [6.344218, -0.284554, 12.097152], [7.756028, 2.055143, 11.438552], [6.344218, 4.435023, 10.758039], [7.756028, 6.774719, 10.099438], [6.344218, 0.655483, 9.423177], [7.756028, 3.012851, 8.813076], [6.344218, 5.376655, 8.079451], [7.756028, 7.696562, 7.436878], [6.344218, 1.618757, 6.789789], [7.756028, 3.913319, 6.170851]]}}, {"cell": "Σ9(221) tilt boundary with one F", "site": "in place of one Al, 1.3 Å from site 1, with like sites only 2.82 Å apart, 2 neighbours at 1.83–1.91 Å and the next at 2.84", "energy_from_the_grain_eV": -0.547, "k_mesh": [6, 6, 2], "energy_eV": -52143.467022737146, "stress_GPa": [[0.7617, -0.2164, 0.132], [-0.2164, 0.4647, 0.1078], [0.132, 0.1078, 0.1353]], "total_site_moment_bohr_magnetons": 0.0, "start_made_by": "relaxation in the learned potential PET-OMat", "start_angstrom": {"symbols": ["Al", "Al", "Al", "Al", "Al", "Al", "Al", "Al", "Al", "Al", "Al", "Al", "Al", "Al", "Al", "Al", "Al", "Al", "Al", "Al", "Al", "Al", "Al", "Al", "Al", "Al", "Al", "Al", "Al", "Al", "Al", "Al", "F", "Al", "Al", "Al", "Al", "Al", "Al", "Al", "Al", "Al", "Al", "Al", "Al", "Al", "Al", "Al", "Al", "Al", "Al", "Al", "Al", "Al", "Al", "Al", "Al", "Al", "Al", "Al", "Al", "Al", "Al", "Al", "Al", "Al", "Al", "Al", "Al", "Al", "Al", "Al", "Al", "Al", "Al", "Al", "Al", "Al", "Al", "Al", "Al", "Al", "Al", "Al", "Al", "Al", "Al", "Al", "Al", "Al", "Al", "Al", "Al", "Al", "Al", "Al"], "cell": [[8.470856, 0.0, 0.0], [0.0, 8.470856, 0.0], [0.0, -1.976533, 22.169873]], "positions": [[0.550671, 6.103121, 17.37783], [2.269769, 0.052225, 16.908539], [0.739012, 1.716248, 18.621385], [2.046833, 4.163909, 18.842653], [0.631113, -1.875356, 19.952649], [2.096077, 0.397043, 20.609105], [0.671477, 2.840865, 21.129033], [2.086692, 5.162657, 21.747235], [0.655174, 1.001884, 0.451039], [2.075039, 3.366991, 1.00472], [0.663589, 5.734891, 1.622802], [2.063936, 7.998895, 2.328026], [0.672881, 2.019087, 3.105949], [2.072632, 4.428476, 3.603001], [0.696825, 6.356917, 5.220759], [2.114405, 0.31731, 4.871913], [0.725608, 2.724079, 16.134472], [2.148374, 5.02298, 15.484607], [0.791661, -1.131885, 14.812911], [2.15284, 1.247792, 14.172629], [0.742311, 3.586294, 13.437855], [2.142363, 5.936953, 12.787398], [0.736864, -0.171314, 12.138363], [2.14199, 2.15816, 11.468889], [0.729965, 4.528886, 10.7828], [2.139323, 6.878122, 10.121807], [0.7267, 0.745042, 9.435108], [2.134496, 3.099715, 8.836392], [0.722935, 5.473664, 8.100266], [2.132488, 7.766813, 7.423924], [0.715779, 1.705566, 6.799653], [2.134812, 4.021965, 6.213551], [3.150843, 7.174006, 18.009278], [5.077564, 0.35971, 16.645559], [3.557906, 1.794978, 18.642256], [4.859974, 4.239367, 18.543597], [3.465634, -1.971216, 19.688841], [4.884076, 0.387891, 20.571594], [3.488152, 2.850208, 21.165134], [4.863152, 5.150774, 21.781106], [3.481207, 0.986876, 0.429092], [4.89446, 3.356996, 0.998337], [3.480302, 5.733294, 1.66413], [4.890375, 7.998816, 2.332708], [3.497506, 2.012972, 3.093281], [4.903389, 4.424643, 3.600918], [3.521331, 6.356441, 5.216779], [4.937222, 0.318319, 4.87498], [3.52326, 2.725313, 16.117851], [4.90674, 5.008801, 15.503448], [3.586169, -1.113263, 14.775422], [4.979304, 1.269584, 14.098134], [3.551166, 3.594432, 13.418498], [4.965397, 5.925714, 12.782301], [3.551943, -0.173814, 12.12552], [4.960974, 2.16185, 11.443729], [3.549408, 4.530451, 10.770661], [4.962381, 6.87862, 10.12595], [3.547571, 0.744773, 9.429467], [4.960329, 3.101958, 8.830687], [3.546527, 5.476389, 8.101713], [4.957122, 7.766047, 7.42639], [3.539565, 1.705289, 6.802251], [4.957239, 4.023167, 6.211399], [6.345172, 6.347239, 17.323665], [7.9044, 0.186127, 16.802744], [6.363385, 1.75778, 18.624563], [7.664035, 4.186594, 18.983441], [6.249318, -1.909879, 19.929506], [7.713129, 0.413505, 20.579822], [6.28452, 2.83966, 21.143799], [7.703487, 5.137553, 21.781212], [6.300894, 0.997419, 0.438286], [7.718831, 3.366391, 0.987107], [6.301878, 5.732821, 1.638782], [7.71091, 7.994667, 2.328377], [6.322781, 2.015987, 3.098389], [7.72697, 4.431758, 3.592217], [6.345362, 6.356929, 5.216656], [7.761005, 0.319382, 4.871994], [6.384056, 2.732119, 16.109756], [7.739245, 4.968462, 15.340952], [6.397446, -1.121611, 14.723608], [7.813333, 1.229384, 14.174155], [6.360114, 3.577585, 13.420606], [7.800127, 5.943499, 12.759756], [6.383908, -0.16699, 12.110301], [7.792602, 2.160525, 11.466394], [6.378268, 4.531292, 10.779306], [7.790375, 6.880048, 10.111647], [6.374662, 0.745566, 9.428359], [7.785274, 3.100121, 8.836988], [6.370965, 5.474135, 8.103081], [7.780571, 7.767562, 7.423791], [6.364473, 1.706696, 6.80019], [7.78076, 4.022308, 6.207375]]}, "relaxed_by_dft_angstrom": {"symbols": ["Al", "Al", "Al", "Al", "Al", "Al", "Al", "Al", "Al", "Al", "Al", "Al", "Al", "Al", "Al", "Al", "Al", "Al", "Al", "Al", "Al", "Al", "Al", "Al", "Al", "Al", "Al", "Al", "Al", "Al", "Al", "Al", "F", "Al", "Al", "Al", "Al", "Al", "Al", "Al", "Al", "Al", "Al", "Al", "Al", "Al", "Al", "Al", "Al", "Al", "Al", "Al", "Al", "Al", "Al", "Al", "Al", "Al", "Al", "Al", "Al", "Al", "Al", "Al", "Al", "Al", "Al", "Al", "Al", "Al", "Al", "Al", "Al", "Al", "Al", "Al", "Al", "Al", "Al", "Al", "Al", "Al", "Al", "Al", "Al", "Al", "Al", "Al", "Al", "Al", "Al", "Al", "Al", "Al", "Al", "Al"], "cell": [[8.470856, 0.0, 0.0], [0.0, 8.470856, 0.0], [0.0, -1.976533, 22.169873]], "positions": [[0.544833, 6.126923, 17.366942], [2.263666, 0.086024, 16.924515], [0.738002, 1.743628, 18.633122], [2.057782, 4.186195, 18.833117], [0.614794, -1.869105, 19.952749], [2.085889, 0.393938, 20.594298], [0.657981, 2.83693, 21.137667], [2.082078, 5.155981, 21.725355], [0.648181, 1.003258, 0.449402], [2.073375, 3.359898, 0.993688], [0.665988, 5.740999, 1.60861], [2.065519, 7.999653, 2.317674], [0.672157, 2.014581, 3.113644], [2.076346, 4.440197, 3.590287], [0.711592, 6.358425, 5.269601], [2.114692, 0.321544, 4.864994], [0.745229, 2.702742, 16.137229], [2.159533, 5.007456, 15.500524], [0.772532, -1.132581, 14.804858], [2.154905, 1.224932, 14.182021], [0.752915, 3.570901, 13.443811], [2.145733, 5.933412, 12.807172], [0.738086, -0.180449, 12.130689], [2.145755, 2.151935, 11.469672], [0.733437, 4.528536, 10.791397], [2.140001, 6.875544, 10.11885], [0.724634, 0.748123, 9.434511], [2.133755, 3.10749, 8.834495], [0.722877, 5.466365, 8.09437], [2.126521, 7.769455, 7.432773], [0.714486, 1.700716, 6.80149], [2.136609, 4.00437, 6.204794], [3.115566, 7.222351, 17.997725], [5.079377, 0.342433, 16.707763], [3.555441, 1.818794, 18.650678], [4.873972, 4.245871, 18.554698], [3.464033, -1.939911, 19.660197], [4.884727, 0.384879, 20.557855], [3.479886, 2.835933, 21.158254], [4.862989, 5.147173, 21.738668], [3.479002, 0.974255, 0.405304], [4.888815, 3.355377, 0.987742], [3.479218, 5.736663, 1.634962], [4.887168, 7.999793, 2.315814], [3.494686, 2.004542, 3.09003], [4.90196, 4.43702, 3.590467], [3.533791, 6.357697, 5.265958], [4.940264, 0.322158, 4.863713], [3.546854, 2.712634, 16.12959], [4.916833, 4.99426, 15.48697], [3.593172, -1.118198, 14.781168], [4.983342, 1.253689, 14.114359], [3.55405, 3.584689, 13.426722], [4.971284, 5.935191, 12.793435], [3.554815, -0.186195, 12.128567], [4.960377, 2.159984, 11.449269], [3.549598, 4.535808, 10.780974], [4.958064, 6.875378, 10.114208], [3.546634, 0.746124, 9.433806], [4.956146, 3.108385, 8.82965], [3.543729, 5.469987, 8.093898], [4.954288, 7.768267, 7.429685], [3.538833, 1.700065, 6.804834], [4.952143, 4.00838, 6.20592], [6.33883, 6.327375, 17.306734], [7.880815, 0.202513, 16.842577], [6.364632, 1.778609, 18.634512], [7.681684, 4.196007, 18.967574], [6.264183, -1.888042, 19.911858], [7.71204, 0.414764, 20.580633], [6.279968, 2.837318, 21.1423], [7.700155, 5.136941, 21.770587], [6.297928, 0.998691, 0.434353], [7.713253, 3.370861, 0.988596], [6.295002, 5.738413, 1.620662], [7.707758, 7.989769, 2.326672], [6.318161, 2.011778, 3.107686], [7.728319, 4.449602, 3.584224], [6.356753, 6.359991, 5.266012], [7.763978, 0.316207, 4.867445], [6.389861, 2.714007, 16.116838], [7.753437, 4.949509, 15.346562], [6.406171, -1.114033, 14.735695], [7.813595, 1.228373, 14.16389], [6.361351, 3.575554, 13.424026], [7.801569, 5.939195, 12.769837], [6.386524, -0.17269, 12.106449], [7.792414, 2.157625, 11.468674], [6.374173, 4.532944, 10.783425], [7.789205, 6.873657, 10.104306], [6.373133, 0.74742, 9.426631], [7.781314, 3.108482, 8.83672], [6.369311, 5.468422, 8.093805], [7.77645, 7.769425, 7.428377], [6.363291, 1.70185, 6.797561], [7.778879, 4.009993, 6.202673]]}}, {"cell": "Σ9(221) tilt boundary with one F", "site": "in place of one Al, 1.3 Å from site 1, with like sites only 2.82 Å apart, 2 neighbours at 1.84–1.92 Å and the next at 2.84", "energy_from_the_grain_eV": -0.528, "k_mesh": [6, 6, 2], "energy_eV": -52143.43909516717, "stress_GPa": [[0.7094, 0.2093, 0.0956], [0.2093, 0.6231, -0.0369], [0.0956, -0.0369, 0.3985]], "total_site_moment_bohr_magnetons": 0.0, "start_made_by": "relaxation in the learned potential PET-OMat", "start_angstrom": {"symbols": ["Al", "Al", "Al", "Al", "Al", "Al", "Al", "Al", "Al", "Al", "Al", "Al", "Al", "Al", "Al", "Al", "Al", "Al", "Al", "Al", "Al", "Al", "Al", "Al", "Al", "Al", "Al", "Al", "Al", "Al", "Al", "Al", "Al", "Al", "Al", "Al", "Al", "Al", "Al", "Al", "Al", "Al", "Al", "Al", "Al", "Al", "Al", "Al", "Al", "Al", "Al", "Al", "Al", "Al", "Al", "Al", "Al", "Al", "Al", "Al", "Al", "Al", "Al", "Al", "Al", "Al", "Al", "Al", "Al", "Al", "Al", "Al", "Al", "Al", "Al", "Al", "Al", "F", "Al", "Al", "Al", "Al", "Al", "Al", "Al", "Al", "Al", "Al", "Al", "Al", "Al", "Al", "Al", "Al", "Al", "Al"], "cell": [[8.470856, 0.0, 0.0], [0.0, 8.470856, 0.0], [0.0, -1.976533, 22.169873]], "positions": [[0.695024, 6.398564, 17.342661], [2.106548, 0.288831, 16.73614], [0.703448, 1.731903, 18.661178], [2.116422, 4.192958, 18.722702], [0.70984, -2.049754, 19.962779], [2.136118, 0.288776, 20.545582], [0.717963, 2.754958, 21.163299], [2.111642, 5.023094, 21.847213], [0.730398, 0.845197, 0.407209], [2.151812, 3.263932, 0.952522], [0.665692, 5.584485, 1.770874], [2.131808, 7.865856, 2.391088], [0.838256, 1.808729, 2.918977], [2.095363, 4.254386, 3.592695], [0.664273, 6.419591, 4.815557], [2.162101, 0.420127, 4.891083], [0.691575, 2.772071, 16.161213], [2.10534, 5.03589, 15.439095], [0.690568, -1.066519, 14.720222], [2.103631, 1.309232, 14.148155], [0.689166, 3.635575, 13.44144], [2.099579, 5.989309, 12.772549], [0.688185, -0.095611, 12.11197], [2.102446, 2.232838, 11.450473], [0.686636, 4.601812, 10.783419], [2.095876, 6.957221, 10.116457], [0.683436, 0.83041, 9.422146], [2.094573, 3.193821, 8.827701], [0.659561, 5.557569, 8.111269], [2.081632, 7.846271, 7.413001], [0.6863, 1.827669, 6.811413], [2.037246, 4.172172, 6.207371], [3.515753, 6.398896, 17.358656], [4.934277, 0.286696, 16.733931], [3.534896, 1.721804, 18.644574], [4.939, 4.198183, 18.712793], [3.552278, -2.051889, 19.989872], [4.952096, 0.304697, 20.590358], [3.551801, 2.758574, 21.136406], [4.96939, 5.018358, 21.87621], [3.56426, 0.892794, 0.477884], [5.008091, 3.285323, 1.037874], [3.491693, 5.623214, 1.619328], [4.939387, 7.862021, 2.422637], [3.670817, 1.959725, 3.047075], [4.763225, 4.483405, 3.65435], [3.470209, 6.471476, 5.238067], [5.009824, 0.469066, 4.879735], [3.513385, 2.774438, 16.156904], [4.928524, 5.037645, 15.445192], [3.515136, -1.067295, 14.72382], [4.925148, 1.308841, 14.150996], [3.514049, 3.639874, 13.43979], [4.923838, 5.989623, 12.771643], [3.512538, -0.101155, 12.106998], [4.922824, 2.231718, 11.458853], [3.508647, 4.604724, 10.780238], [4.924502, 6.952652, 10.1046], [3.511678, 0.821066, 9.41076], [4.918196, 3.187969, 8.845476], [3.500232, 5.570904, 8.102013], [4.937978, 7.837289, 7.386101], [3.512599, 1.813841, 6.814857], [4.908618, 4.138269, 6.242897], [6.340434, 6.40273, 17.365516], [7.755579, 0.288694, 16.742977], [6.350847, 1.730909, 18.663439], [7.757898, 4.198286, 18.682065], [6.364796, -2.038818, 20.003443], [7.77101, 0.29773, 20.572477], [6.36665, 2.74644, 21.176057], [7.772591, 5.009477, 21.852681], [6.373079, 0.880664, 0.521262], [7.816912, 3.25545, 1.009926], [6.379098, 5.559892, 1.783861], [7.747021, 7.862995, 2.406924], [6.519172, 2.183529, 3.200517], [7.435521, 3.510927, 4.296831], [6.31013, 6.497039, 4.969102], [7.824587, 0.392926, 4.903944], [6.336506, 2.770387, 16.16165], [7.748344, 5.033261, 15.446136], [6.339366, -1.069688, 14.726795], [7.749279, 1.309352, 14.15065], [6.337264, 3.637058, 13.440288], [7.747308, 5.985732, 12.781395], [6.334078, -0.098031, 12.117933], [7.7474, 2.239304, 11.443342], [6.335131, 4.604076, 10.778929], [7.742607, 6.961087, 10.140618], [6.33478, 0.820738, 9.433564], [7.744749, 3.207731, 8.80134], [6.35067, 5.547949, 8.081471], [7.749004, 7.828735, 7.42282], [6.357157, 1.806351, 6.852143], [7.718713, 4.225102, 5.954559]]}, "relaxed_by_dft_angstrom": {"symbols": ["Al", "Al", "Al", "Al", "Al", "Al", "Al", "Al", "Al", "Al", "Al", "Al", "Al", "Al", "Al", "Al", "Al", "Al", "Al", "Al", "Al", "Al", "Al", "Al", "Al", "Al", "Al", "Al", "Al", "Al", "Al", "Al", "Al", "Al", "Al", "Al", "Al", "Al", "Al", "Al", "Al", "Al", "Al", "Al", "Al", "Al", "Al", "Al", "Al", "Al", "Al", "Al", "Al", "Al", "Al", "Al", "Al", "Al", "Al", "Al", "Al", "Al", "Al", "Al", "Al", "Al", "Al", "Al", "Al", "Al", "Al", "Al", "Al", "Al", "Al", "Al", "Al", "F", "Al", "Al", "Al", "Al", "Al", "Al", "Al", "Al", "Al", "Al", "Al", "Al", "Al", "Al", "Al", "Al", "Al", "Al"], "cell": [[8.470856, 0.0, 0.0], [0.0, 8.470856, 0.0], [0.0, -1.976533, 22.169873]], "positions": [[0.692794, 6.406139, 17.341122], [2.106417, 0.299857, 16.771913], [0.70304, 1.728628, 18.673136], [2.118901, 4.178397, 18.694189], [0.70874, -2.05735, 19.962934], [2.138476, 0.280754, 20.54921], [0.723284, 2.769684, 21.15942], [2.114507, 5.03676, 21.850193], [0.734461, 0.866283, 0.416748], [2.158027, 3.279543, 0.948474], [0.673331, 5.605762, 1.761131], [2.139174, 7.877925, 2.397323], [0.85315, 1.815652, 2.952405], [2.106857, 4.285314, 3.572653], [0.67075, 6.417397, 4.846885], [2.158678, 0.411809, 4.895407], [0.69429, 2.772307, 16.176558], [2.103253, 5.028977, 15.441803], [0.691202, -1.061054, 14.730897], [2.10614, 1.307695, 14.154339], [0.687646, 3.638565, 13.435774], [2.097406, 5.994954, 12.777293], [0.686659, -0.102659, 12.108357], [2.097185, 2.23108, 11.450057], [0.681784, 4.607702, 10.773398], [2.087831, 6.948803, 10.103718], [0.677431, 0.825525, 9.421725], [2.090476, 3.192382, 8.827219], [0.658225, 5.549023, 8.069729], [2.076085, 7.839225, 7.413028], [0.684942, 1.819412, 6.80804], [2.049236, 4.133202, 6.193879], [3.51462, 6.39986, 17.349741], [4.93487, 0.296485, 16.775048], [3.534391, 1.720817, 18.658374], [4.939514, 4.182269, 18.670792], [3.55244, -2.057726, 19.983873], [4.955579, 0.299681, 20.591979], [3.556238, 2.777446, 21.128448], [4.974614, 5.040046, 21.878444], [3.565514, 0.904959, 0.48229], [5.00149, 3.299696, 1.0272], [3.504958, 5.640357, 1.604977], [4.954546, 7.879234, 2.428834], [3.661665, 1.960494, 3.083046], [4.776611, 4.502132, 3.634419], [3.475461, 6.468674, 5.242513], [5.00008, 0.452809, 4.890674], [3.515832, 2.775486, 16.174502], [4.929644, 5.030377, 15.44574], [3.515848, -1.063829, 14.735232], [4.923658, 1.307361, 14.159192], [3.513832, 3.641068, 13.439527], [4.925003, 5.994615, 12.776079], [3.510982, -0.107265, 12.107435], [4.921884, 2.230386, 11.455634], [3.506515, 4.608323, 10.77846], [4.924314, 6.944937, 10.094578], [3.503967, 0.813196, 9.421233], [4.912936, 3.187309, 8.843661], [3.495926, 5.559835, 8.090876], [4.924999, 7.83785, 7.401295], [3.507703, 1.800729, 6.824364], [4.888757, 4.11169, 6.233995], [6.341686, 6.406569, 17.358485], [7.754442, 0.301491, 16.777436], [6.352737, 1.729554, 18.678001], [7.761154, 4.185148, 18.640321], [6.366038, -2.042449, 19.995317], [7.774417, 0.299029, 20.582103], [6.36753, 2.766383, 21.175267], [7.776271, 5.024831, 21.857015], [6.375404, 0.905777, 0.516856], [7.8217, 3.278575, 0.997821], [6.390591, 5.590271, 1.77053], [7.76419, 7.88203, 2.417468], [6.512465, 2.129831, 3.193118], [7.401777, 3.448513, 4.267579], [6.319636, 6.483906, 5.032774], [7.819261, 0.3842, 4.910126], [6.338866, 2.77056, 16.176805], [7.748954, 5.027818, 15.447477], [6.339398, -1.063226, 14.735517], [7.749467, 1.307854, 14.153943], [6.338447, 3.638919, 13.436256], [7.746753, 5.992356, 12.780641], [6.333411, -0.104503, 12.112167], [7.744638, 2.236545, 11.440501], [6.335889, 4.609379, 10.772413], [7.740168, 6.952821, 10.119994], [6.331915, 0.820389, 9.429183], [7.741357, 3.215879, 8.791667], [6.342502, 5.543748, 8.054012], [7.743292, 7.83734, 7.419806], [6.346688, 1.806004, 6.845087], [7.719214, 4.169584, 5.927898]]}}, {"cell": "Σ9(221) tilt boundary with one F", "site": "in place of one Al, with the grains slid, 2 neighbours at 1.84 Å and the next at 3.08", "energy_from_the_grain_eV": -0.472, "k_mesh": [6, 6, 2], "energy_eV": -52143.3930133928, "stress_GPa": [[0.4379, -0.0, -0.0], [-0.0, 0.4108, -0.0165], [-0.0, -0.0165, -0.3325]], "total_site_moment_bohr_magnetons": 0.0, "start_made_by": "relaxation in the learned potential PET-OMat", "start_angstrom": {"symbols": ["Al", "Al", "Al", "Al", "Al", "Al", "Al", "Al", "Al", "Al", "Al", "Al", "Al", "Al", "Al", "Al", "Al", "Al", "Al", "Al", "Al", "Al", "Al", "Al", "Al", "Al", "Al", "Al", "Al", "Al", "Al", "Al", "Al", "Al", "Al", "Al", "Al", "Al", "Al", "Al", "Al", "Al", "Al", "Al", "Al", "Al", "Al", "Al", "Al", "Al", "Al", "Al", "Al", "Al", "Al", "Al", "Al", "Al", "Al", "Al", "Al", "Al", "Al", "Al", "Al", "Al", "Al", "F", "Al", "Al", "Al", "Al", "Al", "Al", "Al", "Al", "Al", "Al", "Al", "Al", "Al", "Al", "Al", "Al", "Al", "Al", "Al", "Al", "Al", "Al", "Al", "Al", "Al", "Al", "Al", "Al"], "cell": [[8.470856, 0.0, 0.0], [0.0, 8.470856, 0.0], [0.0, -1.976533, 22.169873]], "positions": [[0.681863, 6.298476, 17.282302], [2.103768, 0.245565, 17.514117], [0.779121, 2.648562, 18.552562], [2.149052, 4.915988, 19.215617], [0.677821, -1.19715, 19.807954], [2.10159, 1.125734, 20.411377], [0.700878, 3.506099, 21.246576], [2.105186, 5.848439, 21.813405], [0.69463, 1.735462, 0.272005], [2.108264, 3.998834, 0.941873], [0.69538, 6.418193, 1.813055], [2.105338, 8.848528, 2.212665], [0.694597, 2.237078, 3.833785], [2.108804, 4.677455, 3.512796], [0.699694, 6.046608, 5.468841], [2.110531, -0.138955, 4.802362], [0.700443, 2.151077, 15.936403], [2.098768, 4.588391, 15.538093], [0.705374, -1.457469, 14.688694], [2.117557, 0.808476, 14.021166], [0.700028, 3.211397, 13.379696], [2.105125, 5.52512, 12.764899], [0.699754, -0.586127, 12.00313], [2.11181, 1.787195, 11.4027], [0.697338, 4.12266, 10.72506], [2.110438, 6.45346, 10.068818], [0.698875, 0.385314, 9.392902], [2.110005, 2.714153, 8.716431], [0.698578, 5.055255, 8.053563], [2.110385, 7.429714, 7.46089], [0.697352, 1.30151, 6.702674], [2.109494, 3.611141, 6.055829], [3.521543, 6.321901, 17.227959], [4.939318, 0.245565, 17.514117], [3.521543, 2.570998, 18.574933], [4.894034, 4.915988, 19.215617], [3.521543, -1.154077, 19.809072], [4.941497, 1.125734, 20.411377], [3.521543, 3.505635, 21.2454], [4.937901, 5.848439, 21.813405], [3.521543, 1.730748, 0.278351], [4.934823, 3.998834, 0.941873], [3.521543, 6.424459, 1.808072], [4.937748, 8.848528, 2.212665], [3.521543, 2.242237, 3.834266], [4.934282, 4.677455, 3.512796], [3.521543, 6.043532, 5.466112], [4.932555, -0.138955, 4.802362], [3.521543, 2.159817, 15.970498], [4.944318, 4.588391, 15.538093], [3.521543, -1.484476, 14.65292], [4.92553, 0.808476, 14.021166], [3.521543, 3.216999, 13.408101], [4.937962, 5.52512, 12.764899], [3.521543, -0.585757, 11.993663], [4.931277, 1.787195, 11.4027], [3.521543, 4.119867, 10.733643], [4.932648, 6.45346, 10.068818], [3.521543, 0.386345, 9.389784], [4.933082, 2.714153, 8.716431], [3.521543, 5.053908, 8.055844], [4.932702, 7.429714, 7.46089], [3.521543, 1.303233, 6.702503], [4.933592, 3.611141, 6.055829], [6.361224, 6.298476, 17.282302], [7.756971, 0.303627, 17.583397], [6.263966, 2.648562, 18.552562], [7.756971, 3.746822, 18.43402], [6.365265, -1.19715, 19.807954], [7.756971, 1.181061, 20.397217], [6.342209, 3.506099, 21.246576], [7.756971, 5.830423, 21.758825], [6.348456, 1.735462, 0.272005], [7.756971, 3.988795, 0.974496], [6.347707, 6.418193, 1.813055], [7.756971, 8.833403, 2.182377], [6.348489, 2.237078, 3.833785], [7.756971, 4.677714, 3.531014], [6.343392, 6.046608, 5.468841], [7.756971, -0.139682, 4.787828], [6.342644, 2.151077, 15.936403], [7.756971, 4.642183, 15.436513], [6.337712, -1.457469, 14.688694], [7.756971, 0.809804, 14.000814], [6.343058, 3.211397, 13.379696], [7.756971, 5.539392, 12.749647], [6.343332, -0.586127, 12.00313], [7.756971, 1.785656, 11.393432], [6.345749, 4.12266, 10.72506], [7.756971, 6.457957, 10.062447], [6.344212, 0.385314, 9.392902], [7.756971, 2.713819, 8.717522], [6.344509, 5.055255, 8.053563], [7.756971, 7.432502, 7.456453], [6.345735, 1.30151, 6.702674], [7.756971, 3.610738, 6.063442]]}, "relaxed_by_dft_angstrom": {"symbols": ["Al", "Al", "Al", "Al", "Al", "Al", "Al", "Al", "Al", "Al", "Al", "Al", "Al", "Al", "Al", "Al", "Al", "Al", "Al", "Al", "Al", "Al", "Al", "Al", "Al", "Al", "Al", "Al", "Al", "Al", "Al", "Al", "Al", "Al", "Al", "Al", "Al", "Al", "Al", "Al", "Al", "Al", "Al", "Al", "Al", "Al", "Al", "Al", "Al", "Al", "Al", "Al", "Al", "Al", "Al", "Al", "Al", "Al", "Al", "Al", "Al", "Al", "Al", "Al", "Al", "Al", "Al", "F", "Al", "Al", "Al", "Al", "Al", "Al", "Al", "Al", "Al", "Al", "Al", "Al", "Al", "Al", "Al", "Al", "Al", "Al", "Al", "Al", "Al", "Al", "Al", "Al", "Al", "Al", "Al", "Al"], "cell": [[8.470856, 0.0, 0.0], [0.0, 8.470856, 0.0], [0.0, -1.976533, 22.169873]], "positions": [[0.68714, 6.287723, 17.262206], [2.10813, 0.245618, 17.612799], [0.774342, 2.669664, 18.571237], [2.139051, 4.948185, 19.205695], [0.681366, -1.198118, 19.794551], [2.100827, 1.129617, 20.415174], [0.70503, 3.522387, 21.256458], [2.109333, 5.858671, 21.82357], [0.697485, 1.732614, 0.268965], [2.106881, 4.01034, 0.920999], [0.700324, 6.446809, 1.806323], [2.106877, 8.877378, 2.224624], [0.693701, 2.223348, 3.912518], [2.108091, 4.64424, 3.489082], [0.697669, 6.026225, 5.40963], [2.108116, -0.144344, 4.816118], [0.709301, 2.132744, 15.942945], [2.101639, 4.570481, 15.498473], [0.705827, -1.4713, 14.673469], [2.115578, 0.808034, 14.028217], [0.699143, 3.197327, 13.370545], [2.106735, 5.525258, 12.748658], [0.698017, -0.586695, 12.011189], [2.109172, 1.773231, 11.399264], [0.697173, 4.131492, 10.723263], [2.110084, 6.463551, 10.063648], [0.699635, 0.375889, 9.382666], [2.109406, 2.71747, 8.725792], [0.697186, 5.066312, 8.044349], [2.111382, 7.419896, 7.441892], [0.695813, 1.3182, 6.709938], [2.108741, 3.626217, 6.058146], [3.521543, 6.312685, 17.221434], [4.934957, 0.245618, 17.612799], [3.521543, 2.610049, 18.5831], [4.904035, 4.948185, 19.205695], [3.521543, -1.14381, 19.809992], [4.94226, 1.129617, 20.415174], [3.521543, 3.517984, 21.258689], [4.933753, 5.858671, 21.82357], [3.521543, 1.735194, 0.280566], [4.936205, 4.01034, 0.920999], [3.521543, 6.456712, 1.810492], [4.936209, 8.877378, 2.224624], [3.521543, 2.229947, 3.930068], [4.934996, 4.64424, 3.489082], [3.521543, 6.02232, 5.408338], [4.934971, -0.144344, 4.816118], [3.521543, 2.155401, 15.971204], [4.941447, 4.570481, 15.498473], [3.521543, -1.48646, 14.651219], [4.927508, 0.808034, 14.028217], [3.521543, 3.205172, 13.38779], [4.936352, 5.525258, 12.748658], [3.521543, -0.588236, 12.005445], [4.933914, 1.773231, 11.399264], [3.521543, 4.129795, 10.726322], [4.933002, 6.463551, 10.063648], [3.521543, 0.37533, 9.382684], [4.933681, 2.71747, 8.725792], [3.521543, 5.063916, 8.044967], [4.931705, 7.419896, 7.441892], [3.521543, 1.318117, 6.709573], [4.934345, 3.626217, 6.058146], [6.355947, 6.287723, 17.262206], [7.756971, 0.287164, 17.659248], [6.268744, 2.669664, 18.571237], [7.756971, 3.733438, 18.38184], [6.361721, -1.198118, 19.794551], [7.756971, 1.15767, 20.39652], [6.338056, 3.522387, 21.256458], [7.756971, 5.825354, 21.752607], [6.345601, 1.732614, 0.268965], [7.756971, 4.000117, 0.936085], [6.342762, 6.446809, 1.806323], [7.756971, 8.84225, 2.194598], [6.349385, 2.223348, 3.912518], [7.756971, 4.642379, 3.497177], [6.345417, 6.026225, 5.40963], [7.756971, -0.14201, 4.805652], [6.333785, 2.132744, 15.942945], [7.756971, 4.602455, 15.42998], [6.33726, -1.4713, 14.673469], [7.756971, 0.803192, 14.020278], [6.343943, 3.197327, 13.370545], [7.756971, 5.531886, 12.742817], [6.345069, -0.586695, 12.011189], [7.756971, 1.769777, 11.39371], [6.345914, 4.131492, 10.723263], [7.756971, 6.46928, 10.060219], [6.343451, 0.375889, 9.382666], [7.756971, 2.71638, 8.727992], [6.3459, 5.066312, 8.044349], [7.756971, 7.424435, 7.439003], [6.347273, 1.3182, 6.709938], [7.756971, 3.62714, 6.06063]]}}, {"cell": "Σ9(221) tilt boundary with one F", "site": "interstitial, with like sites only 2.82 Å apart, 2 neighbours at 1.83–1.87 Å and the next at 2.71", "energy_from_the_grain_eV": -0.441, "k_mesh": [6, 6, 2], "energy_eV": -52683.74293355703, "stress_GPa": [[0.1959, -0.008, 0.3062], [-0.008, -0.2761, -0.2553], [0.3062, -0.2553, -0.9469]], "total_site_moment_bohr_magnetons": 0.0, "start_made_by": "relaxation in the learned potential PET-OMat", "start_angstrom": {"symbols": ["Al", "Al", "Al", "Al", "Al", "Al", "Al", "Al", "Al", "Al", "Al", "Al", "Al", "Al", "Al", "Al", "Al", "Al", "Al", "Al", "Al", "Al", "Al", "Al", "Al", "Al", "Al", "Al", "Al", "Al", "Al", "Al", "Al", "Al", "Al", "Al", "Al", "Al", "Al", "Al", "Al", "Al", "Al", "Al", "Al", "Al", "Al", "Al", "Al", "Al", "Al", "Al", "Al", "Al", "Al", "Al", "Al", "Al", "Al", "Al", "Al", "Al", "Al", "Al", "Al", "Al", "Al", "Al", "Al", "Al", "Al", "Al", "Al", "Al", "Al", "Al", "Al", "Al", "Al", "Al", "Al", "Al", "Al", "Al", "Al", "Al", "Al", "Al", "Al", "Al", "Al", "Al", "Al", "Al", "Al", "Al", "F"], "cell": [[8.470856, 0.0, 0.0], [0.0, 8.470856, 0.0], [0.0, -1.976533, 22.169873]], "positions": [[0.839115, 6.196763, 17.412932], [2.161158, 0.064406, 16.692427], [0.637409, 1.705949, 18.622035], [2.191562, 3.870365, 18.038793], [0.553982, -1.51043, 19.951496], [1.981451, 0.789959, 20.764991], [0.450501, 3.048026, 21.264224], [1.95077, 5.581681, 21.893772], [0.564697, 1.340049, 0.575794], [1.990544, 3.654511, 1.175062], [0.570801, 6.02964, 1.654666], [1.964579, 8.300635, 2.367619], [0.627687, 2.283237, 3.353451], [2.040669, 4.748028, 3.653976], [0.699613, 6.363043, 5.439566], [2.132306, 0.301202, 4.925051], [0.781118, 2.503381, 16.003903], [2.22401, 4.846902, 15.381356], [0.787611, -1.295523, 14.737026], [2.202938, 1.068363, 14.089789], [0.789186, 3.436421, 13.39414], [2.197195, 5.791498, 12.752822], [0.775757, -0.322995, 12.100506], [2.186941, 2.032795, 11.444797], [0.764535, 4.403137, 10.765661], [2.173534, 6.743692, 10.109167], [0.755976, 0.641941, 9.455024], [2.164345, 3.003728, 8.824565], [0.74392, 5.353522, 8.091922], [2.148163, 7.702608, 7.493038], [0.733787, 1.618821, 6.838186], [2.161209, 3.886237, 6.163363], [3.696199, 6.225654, 17.425272], [5.048196, 0.080832, 16.681091], [3.530618, 1.428429, 18.550986], [5.162357, 3.920636, 18.108482], [3.356188, -1.404637, 19.956977], [4.833482, 0.762994, 20.783774], [3.379101, 3.107465, 21.232136], [4.776574, 5.505492, 21.7939], [3.405131, 1.359103, 0.575469], [4.841288, 3.639076, 1.183282], [3.387547, 6.021605, 1.634018], [4.795166, 8.263242, 2.328107], [3.463469, 2.282011, 3.367601], [4.867448, 4.778769, 3.646391], [3.521383, 6.367306, 5.445801], [4.952609, 0.29657, 4.901603], [3.62441, 2.512298, 16.031393], [5.057693, 4.84678, 15.389475], [3.615528, -1.294136, 14.753593], [5.026628, 1.074772, 14.091921], [3.611319, 3.438188, 13.410142], [5.018221, 5.791483, 12.757017], [3.600316, -0.320374, 12.101675], [5.009168, 2.0355, 11.444975], [3.590336, 4.400848, 10.766318], [4.996846, 6.74365, 10.10647], [3.580945, 0.640589, 9.455772], [4.989744, 3.004, 8.820326], [3.569766, 5.351513, 8.092478], [4.97208, 7.70407, 7.485999], [3.56335, 1.619266, 6.841043], [4.983744, 3.884781, 6.148687], [6.519987, 6.229376, 17.365059], [7.855995, 0.122213, 16.736516], [6.340076, 1.582292, 18.610108], [7.834851, 4.332007, 19.011577], [6.160116, -1.549472, 19.904403], [7.622569, 0.677653, 20.757981], [6.116607, 3.182046, 21.001193], [7.622356, 5.442238, 21.734932], [6.228046, 1.298689, 0.541886], [7.618056, 3.639424, 1.147355], [6.225819, 6.007926, 1.572664], [7.603521, 8.273853, 2.331845], [6.27772, 2.283641, 3.368895], [7.675287, 4.753713, 3.640982], [6.349387, 6.364787, 5.448246], [7.780772, 0.295829, 4.90247], [6.465655, 2.522216, 16.043889], [7.879572, 4.833496, 15.417833], [6.450486, -1.286058, 14.721687], [7.844726, 1.063368, 14.071772], [6.433174, 3.434683, 13.411072], [7.842654, 5.781199, 12.760203], [6.419531, -0.320921, 12.092694], [7.831489, 2.032279, 11.436646], [6.41286, 4.401983, 10.769954], [7.819201, 6.743848, 10.106792], [6.402789, 0.642829, 9.448453], [7.810138, 3.006054, 8.81935], [6.391197, 5.350486, 8.089949], [7.795691, 7.703405, 7.486769], [6.38463, 1.618365, 6.826788], [7.810958, 3.887587, 6.153015], [2.711162, 4.124474, 19.773799]]}, "relaxed_by_dft_angstrom": {"symbols": ["Al", "Al", "Al", "Al", "Al", "Al", "Al", "Al", "Al", "Al", "Al", "Al", "Al", "Al", "Al", "Al", "Al", "Al", "Al", "Al", "Al", "Al", "Al", "Al", "Al", "Al", "Al", "Al", "Al", "Al", "Al", "Al", "Al", "Al", "Al", "Al", "Al", "Al", "Al", "Al", "Al", "Al", "Al", "Al", "Al", "Al", "Al", "Al", "Al", "Al", "Al", "Al", "Al", "Al", "Al", "Al", "Al", "Al", "Al", "Al", "Al", "Al", "Al", "Al", "Al", "Al", "Al", "Al", "Al", "Al", "Al", "Al", "Al", "Al", "Al", "Al", "Al", "Al", "Al", "Al", "Al", "Al", "Al", "Al", "Al", "Al", "Al", "Al", "Al", "Al", "Al", "Al", "Al", "Al", "Al", "Al", "F"], "cell": [[8.470856, 0.0, 0.0], [0.0, 8.470856, 0.0], [0.0, -1.976533, 22.169873]], "positions": [[0.8128, 6.200865, 17.389935], [2.162664, 0.068132, 16.749142], [0.632693, 1.751639, 18.653093], [2.193625, 3.908326, 18.019029], [0.562616, -1.520169, 19.944506], [1.981212, 0.755445, 20.747088], [0.455543, 3.052078, 21.303752], [1.943923, 5.559687, 21.89738], [0.560455, 1.336444, 0.565484], [1.986138, 3.657717, 1.153613], [0.562844, 6.049508, 1.679559], [1.963514, 8.314599, 2.363077], [0.618834, 2.277067, 3.362397], [2.038018, 4.741167, 3.628883], [0.701794, 6.345845, 5.408864], [2.131801, 0.279221, 4.924098], [0.794438, 2.4971, 16.030352], [2.224191, 4.82899, 15.396527], [0.786748, -1.280965, 14.736675], [2.204677, 1.068498, 14.099812], [0.791206, 3.438075, 13.397429], [2.198079, 5.797468, 12.764651], [0.775727, -0.321688, 12.09522], [2.184605, 2.031179, 11.4448], [0.767325, 4.403962, 10.768809], [2.17771, 6.743167, 10.108603], [0.756847, 0.642852, 9.449892], [2.166576, 3.001316, 8.820446], [0.748357, 5.350606, 8.087448], [2.147064, 7.69731, 7.485342], [0.737418, 1.622453, 6.825655], [2.162933, 3.891118, 6.143004], [3.677471, 6.231838, 17.393523], [5.050429, 0.0862, 16.744371], [3.529779, 1.435469, 18.580818], [5.168121, 3.939688, 18.067985], [3.365702, -1.423297, 19.941732], [4.83155, 0.734657, 20.771429], [3.384554, 3.102301, 21.225313], [4.789154, 5.49286, 21.79553], [3.399131, 1.355548, 0.570014], [4.824107, 3.655724, 1.151211], [3.389415, 6.044584, 1.635215], [4.789616, 8.28947, 2.325566], [3.448059, 2.28824, 3.38999], [4.860915, 4.766712, 3.617977], [3.526199, 6.349341, 5.415586], [4.952488, 0.275102, 4.904954], [3.629947, 2.496665, 16.06613], [5.052605, 4.831546, 15.397575], [3.614475, -1.28139, 14.752372], [5.027451, 1.074826, 14.103715], [3.614768, 3.436654, 13.410276], [5.01794, 5.796579, 12.763203], [3.602658, -0.318472, 12.098163], [5.008172, 2.032131, 11.445633], [3.594293, 4.401644, 10.770139], [5.000338, 6.742236, 10.104208], [3.580792, 0.639887, 9.448729], [4.988897, 3.001166, 8.815683], [3.571546, 5.347376, 8.085253], [4.970508, 7.696761, 7.47983], [3.562295, 1.621987, 6.820506], [4.984409, 3.890798, 6.128301], [6.505694, 6.239657, 17.355779], [7.855965, 0.134116, 16.785842], [6.344653, 1.61816, 18.637433], [7.825457, 4.343102, 18.998123], [6.181675, -1.544284, 19.910608], [7.631377, 0.669383, 20.746924], [6.130926, 3.167052, 21.057564], [7.61976, 5.453426, 21.748141], [6.221433, 1.310106, 0.546626], [7.613323, 3.642053, 1.129663], [6.225146, 6.03437, 1.598826], [7.603704, 8.301004, 2.334637], [6.263095, 2.281236, 3.384917], [7.667349, 4.738271, 3.616373], [6.352719, 6.349534, 5.413063], [7.783021, 0.275899, 4.911314], [6.468221, 2.507755, 16.055001], [7.872684, 4.819209, 15.421423], [6.447613, -1.274278, 14.727597], [7.851917, 1.069629, 14.08421], [6.437469, 3.437389, 13.408269], [7.844196, 5.785922, 12.76538], [6.422893, -0.322642, 12.090325], [7.829992, 2.03041, 11.437292], [6.41628, 4.401092, 10.771704], [7.822634, 6.743064, 10.109185], [6.400871, 0.641877, 9.442521], [7.811709, 3.007145, 8.813674], [6.393314, 5.348939, 8.088168], [7.794922, 7.697278, 7.483745], [6.383436, 1.622527, 6.811545], [7.81317, 3.892855, 6.135067], [2.734224, 4.079773, 19.763633]]}}, {"cell": "clean Σ5(100) twist boundary", "dft_version": "0.2.0", "k_mesh": [6, 6, 3], "energy_eV": -54036.166328164334, "stress_GPa": [[-0.0822, -0.0, -0.0], [-0.0, -0.0822, -0.0], [-0.0, -0.0, 0.0607]], "total_site_moment_bohr_magnetons": 0.0, "start_made_by": "relaxation in the learned potential PET-OMat", "start_angstrom": {"symbols": ["Al", "Al", "Al", "Al", "Al", "Al", "Al", "Al", "Al", "Al", "Al", "Al", "Al", "Al", "Al", "Al", "Al", "Al", "Al", "Al", "Al", "Al", "Al", "Al", "Al", "Al", "Al", "Al", "Al", "Al", "Al", "Al", "Al", "Al", "Al", "Al", "Al", "Al", "Al", "Al", "Al", "Al", "Al", "Al", "Al", "Al", "Al", "Al", "Al", "Al", "Al", "Al", "Al", "Al", "Al", "Al", "Al", "Al", "Al", "Al", "Al", "Al", "Al", "Al", "Al", "Al", "Al", "Al", "Al", "Al", "Al", "Al", "Al", "Al", "Al", "Al", "Al", "Al", "Al", "Al", "Al", "Al", "Al", "Al", "Al", "Al", "Al", "Al", "Al", "Al", "Al", "Al", "Al", "Al", "Al", "Al", "Al", "Al", "Al", "Al"], "cell": [[8.470856, -2.823619, 0.0], [2.823619, 8.470856, 0.0], [0.0, 0.0, 20.58118]], "positions": [[8.517348, 2.844556, 16.66995], [2.781932, 2.82742, 16.66995], [2.834589, 5.615518, 16.66995], [8.473259, -2.81125, 16.311256], [8.464691, 0.056458, 16.66995], [9.920621, 4.264508, 18.564726], [4.254542, 4.212245, 18.564726], [7.044739, 1.459731, 18.564726], [1.37866, 1.407468, 18.564726], [9.885069, 1.424179, 18.669781], [8.473259, -2.81125, 0.010575], [8.441166, 0.01329, 0.010575], [8.47418, 2.868081, 0.010575], [2.8251, 2.803895, 0.010575], [2.858114, 5.658686, 0.010575], [1.37866, 1.407468, 2.037605], [9.885069, 1.424179, 1.93255], [9.920621, 4.264508, 2.037605], [4.254542, 4.212245, 2.037605], [7.044739, 1.459731, 2.037605], [2.781932, 2.82742, 3.932381], [2.834589, 5.615518, 3.932381], [5.64964, 2.835988, 4.291075], [8.464691, 0.056458, 3.932381], [8.517348, 2.844556, 3.932381], [3.141691, 6.536823, 14.222971], [8.15759, -0.864847, 14.222971], [7.596043, 3.151658, 14.222971], [9.885069, 1.424179, 14.581665], [3.703238, 2.520319, 14.222971], [7.943236, 1.160232, 12.328196], [1.678159, 2.305965, 12.328196], [9.621122, 3.366012, 12.328196], [3.356045, 4.511744, 12.328196], [5.64964, 2.835988, 12.22314], [9.885069, 1.424179, 10.301166], [3.654588, 2.527399, 10.301166], [3.13461, 6.488174, 10.301166], [8.16467, -0.816198, 10.301166], [7.644692, 3.144577, 10.301166], [3.356045, 4.511744, 8.274135], [8.473259, -2.81125, 8.379191], [7.943236, 1.160232, 8.274135], [1.678159, 2.305965, 8.274135], [9.621122, 3.366012, 8.274135], [8.15759, -0.864847, 6.37936], [7.596043, 3.151658, 6.37936], [9.885069, 1.424179, 6.020666], [3.703238, 2.520319, 6.37936], [3.141691, 6.536823, 6.37936], [2.870111, 0.020937, 16.66995], [8.42917, 5.651039, 16.66995], [5.658208, -0.03172, 16.66995], [5.64964, 2.835988, 16.311256], [5.641073, 5.703696, 16.66995], [4.273384, 1.44089, 18.564726], [7.078161, -1.434993, 18.564726], [4.22112, 7.106969, 18.564726], [7.025897, 4.231086, 18.564726], [4.237831, -1.39944, 18.669781], [5.64964, 2.835988, 0.010575], [5.617548, 5.660528, 0.010575], [2.826943, 0.044462, 0.010575], [8.472338, 5.627514, 0.010575], [5.681733, 0.011448, 0.010575], [7.025897, 4.231086, 2.037605], [4.237831, -1.39944, 1.93255], [4.273384, 1.44089, 2.037605], [7.078161, -1.434993, 2.037605], [4.22112, 7.106969, 2.037605], [8.42917, 5.651039, 3.932381], [5.658208, -0.03172, 3.932381], [0.002403, 0.012369, 4.291075], [5.641073, 5.703696, 3.932381], [2.870111, 0.020937, 3.932381], [5.96531, 0.889586, 14.222971], [5.333971, 4.782391, 14.222971], [1.948805, 0.328039, 14.222971], [4.237831, -1.39944, 14.581665], [9.350475, 5.343937, 14.222971], [5.119617, 6.80747, 12.328196], [7.325396, 5.129583, 12.328196], [3.973885, 0.542393, 12.328196], [6.179664, -1.135494, 12.328196], [0.002403, 0.012369, 12.22314], [4.237831, -1.39944, 10.301166], [9.301826, 5.351018, 10.301166], [5.958229, 0.840936, 10.301166], [5.341052, 4.83104, 10.301166], [1.997455, 0.320958, 10.301166], [6.179664, -1.135494, 8.274135], [5.64964, 2.835988, 8.379191], [5.119617, 6.80747, 8.274135], [7.325396, 5.129583, 8.274135], [3.973885, 0.542393, 8.274135], [5.333971, 4.782391, 6.37936], [1.948805, 0.328039, 6.37936], [4.237831, -1.39944, 6.020666], [9.350475, 5.343937, 6.37936], [5.96531, 0.889586, 6.37936]]}, "relaxed_by_dft_angstrom": {"symbols": ["Al", "Al", "Al", "Al", "Al", "Al", "Al", "Al", "Al", "Al", "Al", "Al", "Al", "Al", "Al", "Al", "Al", "Al", "Al", "Al", "Al", "Al", "Al", "Al", "Al", "Al", "Al", "Al", "Al", "Al", "Al", "Al", "Al", "Al", "Al", "Al", "Al", "Al", "Al", "Al", "Al", "Al", "Al", "Al", "Al", "Al", "Al", "Al", "Al", "Al", "Al", "Al", "Al", "Al", "Al", "Al", "Al", "Al", "Al", "Al", "Al", "Al", "Al", "Al", "Al", "Al", "Al", "Al", "Al", "Al", "Al", "Al", "Al", "Al", "Al", "Al", "Al", "Al", "Al", "Al", "Al", "Al", "Al", "Al", "Al", "Al", "Al", "Al", "Al", "Al", "Al", "Al", "Al", "Al", "Al", "Al", "Al", "Al", "Al", "Al"], "cell": [[8.470856, -2.823619, 0.0], [2.823619, 8.470856, 0.0], [0.0, 0.0, 20.58118]], "positions": [[8.516892, 2.835387, 16.662314], [2.782389, 2.836589, 16.662314], [2.825421, 5.615974, 16.662314], [8.473259, -2.811249, 16.359196], [8.47386, 0.056002, 16.662314], [9.909725, 4.260943, 18.573908], [4.250977, 4.223141, 18.573908], [7.048304, 1.448835, 18.573908], [1.389556, 1.411033, 18.573908], [9.885068, 1.424179, 18.658242], [8.473259, -2.811249, 0.010576], [8.453695, 0.012795, 0.010576], [8.473685, 2.855552, 0.010576], [2.825596, 2.816424, 0.010576], [2.845586, 5.659181, 0.010576], [1.389556, 1.411033, 2.028423], [9.885068, 1.424179, 1.944089], [9.909725, 4.260943, 2.028423], [4.250977, 4.223141, 2.028423], [7.048304, 1.448835, 2.028423], [2.782389, 2.836589, 3.940017], [2.825421, 5.615974, 3.940017], [5.64964, 2.835988, 4.243135], [8.47386, 0.056002, 3.940017], [8.516892, 2.835387, 3.940017], [3.134082, 6.541959, 14.230607], [8.165199, -0.869983, 14.230607], [7.590907, 3.144048, 14.230607], [9.885068, 1.424179, 14.533725], [3.708374, 2.527928, 14.230607], [7.933846, 1.153654, 12.319013], [1.684737, 2.296575, 12.319013], [9.614544, 3.375401, 12.319013], [3.365435, 4.518322, 12.319013], [5.64964, 2.835988, 12.234679], [9.885068, 1.424179, 10.301166], [3.66171, 2.53772, 10.301166], [3.12429, 6.495295, 10.301166], [8.174991, -0.823319, 10.301166], [7.637571, 3.134256, 10.301166], [3.365435, 4.518322, 8.283318], [8.473259, -2.811249, 8.367652], [7.933846, 1.153654, 8.283318], [1.684737, 2.296575, 8.283318], [9.614544, 3.375401, 8.283318], [8.165199, -0.869983, 6.371724], [7.590907, 3.144048, 6.371724], [9.885068, 1.424179, 6.068606], [3.708374, 2.527928, 6.371724], [3.134082, 6.541959, 6.371724], [2.869654, 0.011768, 16.662314], [8.429627, 5.660208, 16.662314], [5.649039, -0.031263, 16.662314], [5.64964, 2.835988, 16.359196], [5.650242, 5.703239, 16.662314], [4.262487, 1.437325, 18.573908], [7.074596, -1.424096, 18.573908], [4.224685, 7.096072, 18.573908], [7.036793, 4.234651, 18.573908], [4.237831, -1.39944, 18.658242], [5.64964, 2.835988, 0.010576], [5.630077, 5.660033, 0.010576], [2.826447, 0.031933, 0.010576], [8.472833, 5.640043, 0.010576], [5.669204, 0.011943, 0.010576], [7.036793, 4.234651, 2.028423], [4.237831, -1.39944, 1.944089], [4.262487, 1.437325, 2.028423], [7.074596, -1.424096, 2.028423], [4.224685, 7.096072, 2.028423], [8.429627, 5.660208, 3.940017], [5.649039, -0.031263, 3.940017], [0.002403, 0.01237, 4.243135], [5.650242, 5.703239, 3.940017], [2.869654, 0.011768, 3.940017], [5.957701, 0.894722, 14.230607], [5.34158, 4.777254, 14.230607], [1.943669, 0.32043, 14.230607], [4.237831, -1.39944, 14.533725], [9.355611, 5.351546, 14.230607], [5.110227, 6.800892, 12.319013], [7.331974, 5.120194, 12.319013], [3.967307, 0.551783, 12.319013], [6.189053, -1.128916, 12.319013], [0.002403, 0.01237, 12.234679], [4.237831, -1.39944, 10.301166], [9.308947, 5.361338, 10.301166], [5.947909, 0.848057, 10.301166], [5.351372, 4.823919, 10.301166], [1.990334, 0.310638, 10.301166], [6.189053, -1.128916, 8.283318], [5.64964, 2.835988, 8.367652], [5.110227, 6.800892, 8.283318], [7.331974, 5.120194, 8.283318], [3.967307, 0.551783, 8.283318], [5.34158, 4.777254, 6.371724], [1.943669, 0.32043, 6.371724], [4.237831, -1.39944, 6.068606], [9.355611, 5.351546, 6.371724], [5.957701, 0.894722, 6.371724]]}}, {"cell": "Σ5(100) twist boundary with one F", "site": "in place of one Al, 1.3 Å from site 1, with like sites only 2.62 Å apart, 2 neighbours at 1.82–1.87 Å and the next at 2.84", "energy_from_the_grain_eV": -0.688, "k_mesh": [6, 6, 3], "energy_eV": -54305.82452582152, "stress_GPa": [[-0.3218, -0.0006, 0.0787], [-0.0006, -0.1097, 0.1148], [0.0787, 0.1148, 0.1997]], "total_site_moment_bohr_magnetons": 0.0, "start_made_by": "relaxation in the learned potential PET-OMat", "start_angstrom": {"symbols": ["Al", "Al", "Al", "Al", "Al", "Al", "Al", "Al", "Al", "Al", "Al", "Al", "Al", "Al", "Al", "Al", "Al", "Al", "Al", "Al", "Al", "Al", "Al", "Al", "Al", "Al", "Al", "Al", "Al", "Al", "Al", "Al", "Al", "Al", "Al", "Al", "Al", "Al", "Al", "Al", "Al", "Al", "Al", "Al", "Al", "Al", "F", "Al", "Al", "Al", "Al", "Al", "Al", "Al", "Al", "Al", "Al", "Al", "Al", "Al", "Al", "Al", "Al", "Al", "Al", "Al", "Al", "Al", "Al", "Al", "Al", "Al", "Al", "Al", "Al", "Al", "Al", "Al", "Al", "Al", "Al", "Al", "Al", "Al", "Al", "Al", "Al", "Al", "Al", "Al", "Al", "Al", "Al", "Al", "Al", "Al", "Al", "Al", "Al", "Al"], "cell": [[8.470856, -2.823619, 0.0], [2.823619, 8.470856, 0.0], [0.0, 0.0, 20.58118]], "positions": [[8.554821, 2.865278, 16.664117], [2.820597, 2.86416, 16.687966], [2.876054, 5.629783, 16.668569], [8.492303, -2.809844, 16.373439], [8.518825, 0.071119, 16.682662], [9.96068, 4.283494, 18.582813], [4.303711, 4.246929, 18.594317], [7.100014, 1.475325, 18.591075], [1.437429, 1.431922, 18.588914], [9.93279, 1.455448, 18.6682], [8.528932, -2.791309, 0.021758], [8.515407, 0.050953, 0.030008], [8.535672, 2.887504, 0.024927], [2.876662, 2.84615, 0.020472], [2.910202, 5.68897, 0.014226], [1.446136, 1.42842, 2.033635], [9.948533, 1.472731, 1.958684], [9.989768, 4.286, 2.048908], [4.311246, 4.252851, 2.025834], [7.127714, 1.508415, 2.085198], [2.807716, 2.864725, 3.925851], [2.915688, 5.629731, 3.975336], [5.570369, 2.857565, 4.249461], [8.551618, 0.089809, 3.959418], [8.665484, 2.908732, 4.084437], [3.088428, 6.541055, 14.227492], [8.124678, -0.868942, 14.259565], [7.556808, 3.128363, 14.245313], [9.876696, 1.416718, 14.544468], [3.677769, 2.515651, 14.242164], [7.888176, 1.13999, 12.328199], [1.644369, 2.288269, 12.338315], [9.565764, 3.358802, 12.327303], [3.327911, 4.508458, 12.32767], [5.606343, 2.832655, 12.243575], [9.835779, 1.404987, 10.318614], [3.627926, 2.523418, 10.302941], [3.05031, 6.482732, 10.307027], [8.132839, -0.821318, 10.309492], [7.581417, 3.112836, 10.299653], [3.300283, 4.498814, 8.318179], [8.421862, -2.815292, 8.389103], [7.877108, 1.141101, 8.262394], [1.638119, 2.260314, 8.298081], [9.506381, 3.344335, 8.242671], [8.106101, -0.876922, 6.362004], [7.218295, 2.953643, 5.200716], [9.946409, 1.348686, 6.127776], [3.714401, 2.489445, 6.366405], [3.033648, 6.562481, 6.410741], [2.910797, 0.039507, 16.660914], [8.47006, 5.690473, 16.694847], [5.69754, -0.014415, 16.675565], [5.668651, 2.837291, 16.374951], [5.702867, 5.716169, 16.685793], [4.313259, 1.460504, 18.585662], [7.124752, -1.397535, 18.599652], [4.277975, 7.119341, 18.5808], [7.088675, 4.256101, 18.601074], [4.2893, -1.367797, 18.67954], [5.70642, 2.859591, 0.034845], [5.699125, 5.68548, 0.035487], [2.88022, 0.058998, 0.018842], [8.532392, 5.670789, 0.037099], [5.733516, 0.051932, 0.035613], [7.125119, 4.255405, 2.066253], [4.300676, -1.349336, 1.961729], [4.308721, 1.459885, 2.036942], [7.145356, -1.377305, 2.032789], [4.30141, 7.116741, 2.047312], [8.521718, 5.745195, 3.927372], [5.718435, 0.026119, 3.980429], [0.060993, 0.013999, 4.240132], [5.727285, 5.715442, 3.946972], [2.930217, 0.041501, 3.984212], [5.916208, 0.891192, 14.231428], [5.300012, 4.777713, 14.26228], [1.911526, 0.306285, 14.245443], [4.229785, -1.410131, 14.542506], [9.317804, 5.337615, 14.247127], [5.066271, 6.78448, 12.330272], [7.28749, 5.10082, 12.332507], [3.925572, 0.536814, 12.327142], [6.149013, -1.143831, 12.327035], [-0.048367, 0.008462, 12.251242], [4.184171, -1.443913, 10.313759], [9.259171, 5.330277, 10.317254], [5.892252, 0.837129, 10.311979], [5.296477, 4.807589, 10.306699], [1.931656, 0.297329, 10.341158], [6.136876, -1.175798, 8.348624], [5.63402, 2.833988, 8.316579], [5.036549, 6.791576, 8.321254], [7.27529, 5.06064, 8.241836], [3.882853, 0.522725, 8.341056], [5.208131, 4.827187, 6.384405], [1.907231, 0.293213, 6.392212], [4.196689, -1.466239, 6.104979], [9.304009, 5.350127, 6.387018], [5.847849, 0.786059, 6.474143]]}, "relaxed_by_dft_angstrom": {"symbols": ["Al", "Al", "Al", "Al", "Al", "Al", "Al", "Al", "Al", "Al", "Al", "Al", "Al", "Al", "Al", "Al", "Al", "Al", "Al", "Al", "Al", "Al", "Al", "Al", "Al", "Al", "Al", "Al", "Al", "Al", "Al", "Al", "Al", "Al", "Al", "Al", "Al", "Al", "Al", "Al", "Al", "Al", "Al", "Al", "Al", "Al", "F", "Al", "Al", "Al", "Al", "Al", "Al", "Al", "Al", "Al", "Al", "Al", "Al", "Al", "Al", "Al", "Al", "Al", "Al", "Al", "Al", "Al", "Al", "Al", "Al", "Al", "Al", "Al", "Al", "Al", "Al", "Al", "Al", "Al", "Al", "Al", "Al", "Al", "Al", "Al", "Al", "Al", "Al", "Al", "Al", "Al", "Al", "Al", "Al", "Al", "Al", "Al", "Al", "Al"], "cell": [[8.470856, -2.823619, 0.0], [2.823619, 8.470856, 0.0], [0.0, 0.0, 20.58118]], "positions": [[8.559648, 2.867339, 16.665073], [2.826437, 2.865371, 16.690901], [2.87325, 5.629465, 16.67491], [8.499768, -2.802573, 16.375946], [8.518641, 0.072883, 16.678104], [9.959572, 4.283673, 18.59129], [4.304102, 4.245145, 18.599178], [7.099492, 1.474041, 18.584524], [1.437528, 1.434008, 18.591271], [9.932707, 1.453703, 18.674936], [8.529402, -2.783171, 0.030561], [8.509251, 0.048883, 0.034546], [8.529955, 2.887597, 0.023115], [2.871912, 2.846021, 0.032664], [2.906642, 5.689736, 0.027991], [1.439156, 1.435221, 2.041096], [9.937041, 1.473359, 1.964995], [9.9748, 4.287752, 2.05547], [4.313585, 4.252487, 2.030153], [7.114748, 1.503581, 2.068702], [2.814678, 2.861932, 3.925589], [2.904466, 5.638146, 3.96133], [5.577379, 2.870765, 4.23924], [8.540258, 0.088205, 3.957931], [8.652509, 2.897488, 4.079552], [3.091749, 6.533744, 14.228508], [8.120081, -0.877109, 14.25466], [7.5547, 3.129728, 14.252835], [9.861941, 1.419705, 14.545608], [3.668971, 2.512341, 14.240191], [7.892282, 1.139778, 12.336709], [1.640581, 2.280668, 12.329295], [9.568748, 3.358387, 12.328007], [3.321805, 4.503635, 12.326014], [5.605733, 2.828004, 12.251647], [9.833167, 1.403643, 10.313843], [3.630997, 2.518709, 10.30331], [3.058374, 6.477684, 10.305463], [8.124083, -0.824194, 10.303411], [7.590148, 3.11587, 10.319099], [3.309067, 4.497718, 8.313173], [8.42454, -2.826664, 8.384938], [7.884127, 1.154118, 8.260357], [1.631363, 2.272316, 8.294038], [9.523716, 3.335695, 8.239691], [8.098564, -0.886718, 6.368165], [7.198458, 2.963517, 5.170601], [9.949509, 1.353097, 6.098484], [3.715885, 2.498922, 6.367511], [3.069692, 6.549427, 6.406561], [2.910854, 0.038623, 16.666789], [8.473371, 5.688988, 16.69004], [5.692796, -0.015618, 16.679871], [5.685393, 2.842287, 16.376746], [5.696598, 5.713959, 16.684421], [4.310672, 1.461277, 18.593304], [7.12767, -1.400787, 18.596551], [4.277047, 7.119127, 18.588307], [7.0893, 4.258943, 18.593026], [4.287724, -1.369175, 18.679155], [5.709269, 2.861209, 0.026706], [5.691721, 5.686527, 0.03499], [2.877434, 0.058684, 0.028522], [8.531621, 5.669058, 0.038879], [5.730195, 0.043304, 0.038591], [7.111729, 4.253648, 2.05562], [4.291729, -1.361466, 1.967203], [4.309308, 1.460913, 2.036586], [7.135698, -1.38288, 2.051653], [4.291792, 7.122548, 2.051175], [8.506049, 5.73363, 3.934763], [5.708404, 0.023355, 3.98379], [0.06085, 0.032037, 4.25591], [5.710693, 5.720629, 3.959542], [2.923007, 0.044233, 3.978072], [5.91331, 0.887846, 14.235837], [5.297708, 4.77064, 14.262102], [1.910748, 0.30338, 14.247597], [4.22178, -1.404025, 14.547257], [9.320191, 5.335335, 14.242187], [5.064038, 6.784603, 12.32969], [7.28707, 5.103307, 12.34166], [3.922821, 0.531165, 12.326473], [6.145354, -1.144652, 12.323756], [-0.045516, 0.005273, 12.241735], [4.186974, -1.440157, 10.30838], [9.260292, 5.331872, 10.31051], [5.900277, 0.8341, 10.31421], [5.301757, 4.807544, 10.31068], [1.937344, 0.296849, 10.323207], [6.132305, -1.177193, 8.324654], [5.643862, 2.831143, 8.331583], [5.063244, 6.794722, 8.306999], [7.285612, 5.051815, 8.244271], [3.902035, 0.531623, 8.323436], [5.234463, 4.820229, 6.401346], [1.913646, 0.312365, 6.394095], [4.209123, -1.437936, 6.098708], [9.303881, 5.32189, 6.389474], [5.881755, 0.812659, 6.473602]]}}, {"cell": "Σ5(100) twist boundary with one F", "site": "interstitial, with like sites only 2.09 Å apart, 4 neighbours at 1.95–2.50 Å and the next at 3.22", "energy_from_the_grain_eV": -0.108, "k_mesh": [6, 6, 3], "energy_eV": -54845.64320353566, "stress_GPa": [[-0.7852, 0.0663, 0.2908], [0.0663, -0.6938, 0.1138], [0.2908, 0.1138, -0.4512]], "total_site_moment_bohr_magnetons": 0.0, "start_made_by": "relaxation in the learned potential PET-OMat", "start_angstrom": {"symbols": ["Al", "Al", "Al", "Al", "Al", "Al", "Al", "Al", "Al", "Al", "Al", "Al", "Al", "Al", "Al", "Al", "Al", "Al", "Al", "Al", "Al", "Al", "Al", "Al", "Al", "Al", "Al", "Al", "Al", "Al", "Al", "Al", "Al", "Al", "Al", "Al", "Al", "Al", "Al", "Al", "Al", "Al", "Al", "Al", "Al", "Al", "Al", "Al", "Al", "Al", "Al", "Al", "Al", "Al", "Al", "Al", "Al", "Al", "Al", "Al", "Al", "Al", "Al", "Al", "Al", "Al", "Al", "Al", "Al", "Al", "Al", "Al", "Al", "Al", "Al", "Al", "Al", "Al", "Al", "Al", "Al", "Al", "Al", "Al", "Al", "Al", "Al", "Al", "Al", "Al", "Al", "Al", "Al", "Al", "Al", "Al", "Al", "Al", "Al", "Al", "F"], "cell": [[8.470856, -2.823619, 0.0], [2.823619, 8.470856, 0.0], [0.0, 0.0, 20.58118]], "positions": [[8.641519, 2.922639, 16.587692], [2.907047, 2.931128, 16.694983], [2.970599, 5.656821, 16.649413], [8.535643, -2.816169, 16.373328], [8.623809, 0.097098, 16.665679], [10.039573, 4.307849, 18.55849], [4.396385, 4.284896, 18.600264], [7.208185, 1.517, 18.543945], [1.551977, 1.45667, 18.54906], [10.021262, 1.51647, 18.648108], [8.634028, -2.787085, -0.017957], [8.657469, 0.038946, -0.052247], [8.637367, 2.919522, 0.029972], [2.969778, 2.906106, 0.012232], [3.007271, 5.723048, 0.012582], [1.571714, 1.465333, 2.004563], [10.035849, 1.530642, 2.009128], [10.086858, 4.298244, 2.064528], [4.454455, 4.286418, 1.984575], [7.240295, 1.346155, 1.901155], [2.845898, 2.933398, 3.931133], [3.228076, 5.638159, 3.95429], [5.478193, 2.790142, 4.404211], [8.627172, 0.099656, 3.921274], [9.179022, 3.220211, 4.48533], [2.977578, 6.512998, 14.19841], [8.004518, -0.900661, 14.30158], [7.469367, 3.073516, 14.223179], [9.834151, 1.375749, 14.498049], [3.572851, 2.44845, 14.236095], [7.787132, 1.084371, 12.325618], [1.526103, 2.23129, 12.341843], [9.46145, 3.311358, 12.301759], [3.224814, 4.460596, 12.330384], [5.486855, 2.802639, 12.25342], [9.732454, 1.343522, 10.32132], [3.481104, 2.47607, 10.320669], [2.958002, 6.447143, 10.31525], [8.008557, -0.888513, 10.315079], [7.457354, 3.058723, 10.317915], [3.198726, 4.462307, 8.305026], [8.280699, -2.864998, 8.355912], [7.753216, 1.049994, 8.308228], [1.485368, 2.181719, 8.305253], [9.421396, 3.293529, 8.358348], [7.914927, -0.955425, 6.257915], [7.392606, 3.042346, 6.443995], [9.733562, 1.222099, 6.244517], [3.512585, 2.448118, 6.421723], [2.87303, 6.479528, 6.399067], [2.997832, 0.10671, 16.569686], [8.542752, 5.741444, 16.68153], [5.800412, 0.012847, 16.642551], [5.718814, 2.836402, 16.392445], [5.783583, 5.733762, 16.667892], [4.403703, 1.498737, 18.558758], [7.238415, -1.366645, 18.549474], [4.364273, 7.16384, 18.532111], [7.18341, 4.281736, 18.565537], [4.357724, -1.31157, 18.603625], [5.823962, 2.887504, 0.017462], [5.786369, 5.771399, -0.043719], [2.987016, 0.123989, -0.020611], [8.641195, 5.742239, -0.069343], [5.825389, 0.068658, -0.074985], [7.258464, 4.460879, 1.903666], [4.404514, -1.24264, 1.909495], [4.411238, 1.514021, 2.046853], [7.260793, -1.395756, 1.941295], [4.426159, 7.170691, 2.011456], [8.639017, 5.846709, 3.908247], [5.825647, 0.038193, 3.944049], [0.156669, 0.045001, 4.136214], [5.916599, 5.761036, 3.90382], [3.014977, 0.101563, 4.026371], [5.801131, 0.867949, 14.197522], [5.180183, 4.74122, 14.302232], [1.81882, 0.245505, 14.213657], [4.182118, -1.453028, 14.49348], [9.223784, 5.278673, 14.226669], [4.964169, 6.72904, 12.325838], [7.175555, 5.054996, 12.337621], [3.814347, 0.488446, 12.301424], [6.048378, -1.184684, 12.32873], [-0.16011, -0.024305, 12.247942], [4.077377, -1.471199, 10.316476], [9.132017, 5.302768, 10.312589], [5.776871, 0.798737, 10.316285], [5.182487, 4.767714, 10.318361], [1.811895, 0.232761, 10.320342], [6.024218, -1.188059, 8.314768], [5.448154, 2.803691, 8.385664], [4.922048, 6.729193, 8.295268], [7.128388, 5.050866, 8.295728], [3.775684, 0.478909, 8.334159], [5.12466, 4.804584, 6.281938], [1.770257, 0.214544, 6.380561], [4.152916, -1.446116, 6.136978], [9.141248, 5.265184, 6.417734], [5.743399, 0.848566, 6.433136], [7.245307, 2.900136, 3.113819]]}, "relaxed_by_dft_angstrom": {"symbols": ["Al", "Al", "Al", "Al", "Al", "Al", "Al", "Al", "Al", "Al", "Al", "Al", "Al", "Al", "Al", "Al", "Al", "Al", "Al", "Al", "Al", "Al", "Al", "Al", "Al", "Al", "Al", "Al", "Al", "Al", "Al", "Al", "Al", "Al", "Al", "Al", "Al", "Al", "Al", "Al", "Al", "Al", "Al", "Al", "Al", "Al", "Al", "Al", "Al", "Al", "Al", "Al", "Al", "Al", "Al", "Al", "Al", "Al", "Al", "Al", "Al", "Al", "Al", "Al", "Al", "Al", "Al", "Al", "Al", "Al", "Al", "Al", "Al", "Al", "Al", "Al", "Al", "Al", "Al", "Al", "Al", "Al", "Al", "Al", "Al", "Al", "Al", "Al", "Al", "Al", "Al", "Al", "Al", "Al", "Al", "Al", "Al", "Al", "Al", "Al", "F"], "cell": [[8.470856, -2.823619, 0.0], [2.823619, 8.470856, 0.0], [0.0, 0.0, 20.58118]], "positions": [[8.645267, 2.913573, 16.597605], [2.90335, 2.916324, 16.6897], [2.969993, 5.651255, 16.646725], [8.548088, -2.801682, 16.37053], [8.608662, 0.090455, 16.659138], [10.041757, 4.307851, 18.564593], [4.391588, 4.283085, 18.591732], [7.201978, 1.510384, 18.546152], [1.537629, 1.458118, 18.551561], [10.019091, 1.503397, 18.648595], [8.626169, -2.775991, -0.013276], [8.635276, 0.048505, -0.033362], [8.615179, 2.91673, 0.02125], [2.96084, 2.896177, 0.019845], [2.989763, 5.721643, 0.01825], [1.547035, 1.467863, 2.021811], [10.018852, 1.532712, 2.021994], [10.069213, 4.308618, 2.055367], [4.430143, 4.279743, 1.979529], [7.227128, 1.369942, 1.927381], [2.851573, 2.91196, 3.933875], [3.249736, 5.618989, 3.959428], [5.510416, 2.812239, 4.389373], [8.611648, 0.117784, 3.939672], [9.220753, 3.23137, 4.464672], [2.984638, 6.508162, 14.195878], [8.011032, -0.906719, 14.288712], [7.473442, 3.079306, 14.230313], [9.815075, 1.375696, 14.505975], [3.580122, 2.45143, 14.228315], [7.792386, 1.091452, 12.328396], [1.534042, 2.232271, 12.34073], [9.462499, 3.312491, 12.305061], [3.224593, 4.461575, 12.322755], [5.497417, 2.796354, 12.250053], [9.732922, 1.349915, 10.314004], [3.496746, 2.473938, 10.312606], [2.965571, 6.443936, 10.312294], [8.016841, -0.883367, 10.315102], [7.470029, 3.068, 10.318913], [3.208107, 4.462497, 8.303006], [8.299108, -2.864494, 8.364934], [7.767256, 1.072993, 8.307063], [1.505364, 2.196598, 8.30417], [9.436581, 3.303095, 8.341225], [7.953228, -0.944325, 6.29324], [7.420877, 3.06211, 6.423203], [9.752525, 1.252553, 6.216814], [3.535111, 2.445032, 6.41566], [2.895553, 6.481098, 6.401417], [2.997429, 0.098059, 16.589204], [8.545664, 5.732617, 16.68465], [5.796448, 0.010356, 16.652811], [5.729472, 2.854078, 16.381948], [5.778602, 5.737025, 16.662492], [4.398622, 1.497392, 18.567156], [7.232024, -1.370838, 18.557813], [4.360779, 7.157046, 18.537823], [7.176706, 4.282542, 18.560028], [4.360094, -1.317658, 18.616967], [5.813683, 2.887982, 0.000892], [5.776079, 5.755056, -0.035989], [2.970918, 0.11782, -0.020199], [8.634033, 5.727374, -0.046804], [5.820682, 0.07067, -0.046646], [7.233611, 4.432161, 1.91895], [4.386234, -1.272973, 1.898563], [4.393524, 1.496538, 2.032914], [7.244906, -1.389463, 1.96146], [4.397367, 7.17246, 2.014996], [8.610654, 5.818965, 3.892232], [5.796388, 0.022958, 3.92426], [0.116626, 0.040926, 4.186942], [5.890093, 5.762488, 3.905423], [3.000749, 0.088271, 4.003414], [5.810052, 0.860892, 14.201336], [5.182465, 4.739753, 14.291287], [1.828043, 0.252453, 14.220425], [4.163903, -1.451178, 14.507842], [9.227003, 5.278811, 14.225673], [4.970007, 6.735301, 12.330064], [7.179275, 5.055747, 12.337977], [3.8187, 0.486606, 12.307073], [6.047423, -1.184225, 12.32783], [-0.151145, -0.027565, 12.247099], [4.079982, -1.467777, 10.311392], [9.140156, 5.303319, 10.310223], [5.787145, 0.797376, 10.310421], [5.192995, 4.770056, 10.313143], [1.826739, 0.238504, 10.315038], [6.034625, -1.184375, 8.305663], [5.471647, 2.801194, 8.376063], [4.941149, 6.735684, 8.287187], [7.148319, 5.055916, 8.287945], [3.800163, 0.479165, 8.316878], [5.136965, 4.788636, 6.287009], [1.786955, 0.228333, 6.375244], [4.151678, -1.435976, 6.106832], [9.160505, 5.27927, 6.407309], [5.786143, 0.851907, 6.407404], [7.127607, 2.894288, 3.141449]]}}, {"cell": "Σ5(100) twist boundary with one F", "site": "in place of one Al, 1.5 Å from site 3, with like sites only 2.79 Å apart, 3 neighbours at 1.93–1.97 Å and the next at 3.19", "energy_from_the_grain_eV": -0.044, "k_mesh": [6, 6, 3], "energy_eV": -54305.179631986146, "stress_GPa": [[-0.4058, 0.1068, -0.0197], [0.1068, -0.3085, 0.1192], [-0.0197, 0.1192, -0.1165]], "total_site_moment_bohr_magnetons": 0.0, "start_made_by": "relaxation in the learned potential PET-OMat", "start_angstrom": {"symbols": ["Al", "Al", "Al", "Al", "Al", "Al", "Al", "Al", "Al", "Al", "Al", "Al", "Al", "Al", "Al", "Al", "Al", "Al", "Al", "Al", "Al", "Al", "Al", "Al", "Al", "Al", "Al", "Al", "Al", "Al", "Al", "Al", "Al", "Al", "Al", "Al", "Al", "Al", "Al", "Al", "Al", "Al", "F", "Al", "Al", "Al", "Al", "Al", "Al", "Al", "Al", "Al", "Al", "Al", "Al", "Al", "Al", "Al", "Al", "Al", "Al", "Al", "Al", "Al", "Al", "Al", "Al", "Al", "Al", "Al", "Al", "Al", "Al", "Al", "Al", "Al", "Al", "Al", "Al", "Al", "Al", "Al", "Al", "Al", "Al", "Al", "Al", "Al", "Al", "Al", "Al", "Al", "Al", "Al", "Al", "Al", "Al", "Al", "Al", "Al"], "cell": [[8.470856, -2.823619, 0.0], [2.823619, 8.470856, 0.0], [0.0, 0.0, 20.58118]], "positions": [[8.517116, 2.848648, 16.645525], [2.774272, 2.858669, 16.690905], [2.822893, 5.618458, 16.660953], [8.461825, -2.829865, 16.354339], [8.459214, 0.057671, 16.64796], [9.901479, 4.275208, 18.566937], [4.247233, 4.242586, 18.583772], [7.043622, 1.46368, 18.56437], [1.376241, 1.427009, 18.572651], [9.868555, 1.442975, 18.654515], [8.461624, -2.786758, 0.005029], [8.440844, 0.03162, 0.004982], [8.462952, 2.876233, 0.004071], [2.815891, 2.83564, 0.006381], [2.834799, 5.679935, 0.001788], [1.376328, 1.438238, 2.025885], [9.868466, 1.439241, 1.929224], [9.898945, 4.296082, 2.007607], [4.238053, 4.247023, 2.021965], [7.034507, 1.466439, 2.021838], [2.770359, 2.865199, 3.933102], [2.79231, 5.645678, 3.902457], [5.64517, 2.85876, 4.219581], [8.45645, 0.08831, 3.949687], [8.503196, 2.865746, 3.899027], [3.081128, 6.488798, 14.209285], [8.148708, -0.919556, 14.22641], [7.572268, 3.094283, 14.219913], [9.873149, 1.37837, 14.524938], [3.682538, 2.443953, 14.280416], [7.922812, 1.102824, 12.291081], [1.688575, 2.205932, 12.361436], [9.575748, 3.321108, 12.263256], [3.354399, 4.457009, 12.364487], [5.594837, 2.796875, 12.290497], [9.976589, 1.25523, 10.368918], [3.690522, 2.44389, 10.336432], [3.056913, 6.441275, 10.249579], [8.171675, -0.890273, 10.295926], [7.490218, 3.169704, 10.36452], [3.382165, 4.494496, 8.253449], [8.493505, -2.81759, 8.334058], [8.665219, 2.094307, 9.160614], [1.736823, 2.254658, 8.287876], [9.67908, 3.407821, 8.09582], [8.216565, -0.789093, 6.422515], [7.585977, 3.142821, 6.328131], [9.904849, 1.448087, 6.056752], [3.745038, 2.493066, 6.333811], [3.221784, 6.570679, 6.292264], [2.864594, 0.037847, 16.657597], [8.426087, 5.675672, 16.663132], [5.633403, -0.025279, 16.668024], [5.650895, 2.822798, 16.375304], [5.647528, 5.713409, 16.674354], [4.256851, 1.453687, 18.58026], [7.065776, -1.408312, 18.570806], [4.215521, 7.116314, 18.56862], [7.033687, 4.248018, 18.572111], [4.225157, -1.379886, 18.658399], [5.643777, 2.854196, 0.007167], [5.620117, 5.684306, 0.009756], [2.814385, 0.053361, 0.009972], [8.461578, 5.664434, 0.004164], [5.658544, 0.032341, 0.005123], [7.019231, 4.262871, 2.01324], [4.232059, -1.370483, 1.944036], [4.25502, 1.460842, 2.02671], [7.0585, -1.38951, 2.030978], [4.21387, 7.124165, 2.017407], [8.410069, 5.681227, 3.925347], [5.636397, 0.007069, 3.970722], [0.006684, 0.084229, 4.231529], [5.626491, 5.734659, 3.936368], [2.862596, 0.036434, 3.925951], [5.956687, 0.845239, 14.225798], [5.307616, 4.740187, 14.272629], [1.907274, 0.232915, 14.232874], [4.224266, -1.427129, 14.537767], [9.327115, 5.295466, 14.223321], [5.05555, 6.751378, 12.30698], [7.277288, 5.105872, 12.359636], [3.957743, 0.482296, 12.3348], [6.175515, -1.195035, 12.312873], [-0.03311, -0.04023, 12.21203], [4.217912, -1.453871, 10.29955], [9.278952, 5.289915, 10.26823], [5.934206, 0.795518, 10.313202], [5.278764, 4.806397, 10.3214], [1.980022, 0.242618, 10.304317], [6.224464, -1.126997, 8.294088], [5.635511, 2.825442, 8.366269], [5.120906, 6.774018, 8.280123], [7.358154, 5.087448, 8.265324], [3.98499, 0.529457, 8.278895], [5.368573, 4.776704, 6.355794], [1.973898, 0.315795, 6.362193], [4.250972, -1.380899, 6.070734], [9.397436, 5.423458, 6.317635], [6.047264, 0.909068, 6.434385]]}, "relaxed_by_dft_angstrom": {"symbols": ["Al", "Al", "Al", "Al", "Al", "Al", "Al", "Al", "Al", "Al", "Al", "Al", "Al", "Al", "Al", "Al", "Al", "Al", "Al", "Al", "Al", "Al", "Al", "Al", "Al", "Al", "Al", "Al", "Al", "Al", "Al", "Al", "Al", "Al", "Al", "Al", "Al", "Al", "Al", "Al", "Al", "Al", "F", "Al", "Al", "Al", "Al", "Al", "Al", "Al", "Al", "Al", "Al", "Al", "Al", "Al", "Al", "Al", "Al", "Al", "Al", "Al", "Al", "Al", "Al", "Al", "Al", "Al", "Al", "Al", "Al", "Al", "Al", "Al", "Al", "Al", "Al", "Al", "Al", "Al", "Al", "Al", "Al", "Al", "Al", "Al", "Al", "Al", "Al", "Al", "Al", "Al", "Al", "Al", "Al", "Al", "Al", "Al", "Al", "Al"], "cell": [[8.470856, -2.823619, 0.0], [2.823619, 8.470856, 0.0], [0.0, 0.0, 20.58118]], "positions": [[8.509792, 2.84918, 16.654458], [2.767881, 2.855819, 16.675387], [2.813827, 5.622898, 16.663772], [8.46193, -2.814239, 16.35784], [8.452097, 0.065589, 16.646418], [9.89979, 4.277654, 18.56999], [4.242276, 4.240356, 18.576126], [7.038952, 1.464187, 18.56886], [1.372486, 1.428097, 18.56726], [9.866023, 1.440359, 18.653812], [8.460712, -2.786648, 0.007161], [8.438778, 0.032583, 0.004417], [8.461485, 2.875828, 0.003776], [2.813498, 2.835948, 0.005207], [2.832611, 5.679574, 0.003816], [1.375082, 1.437632, 2.026587], [9.867948, 1.440428, 1.929543], [9.896699, 4.293596, 2.010621], [4.237789, 4.24373, 2.022189], [7.033182, 1.468144, 2.023547], [2.773797, 2.862878, 3.930521], [2.799407, 5.644008, 3.901998], [5.647946, 2.860658, 4.22895], [8.458329, 0.08472, 3.950476], [8.504977, 2.866353, 3.904041], [3.09409, 6.49163, 14.211676], [8.151991, -0.920681, 14.224937], [7.569356, 3.10185, 14.226735], [9.867762, 1.380144, 14.527402], [3.692237, 2.452877, 14.264284], [7.928949, 1.106116, 12.31137], [1.688664, 2.211168, 12.351424], [9.578927, 3.319487, 12.284304], [3.353549, 4.460851, 12.351758], [5.60909, 2.793869, 12.282329], [9.958563, 1.267882, 10.363453], [3.680889, 2.460676, 10.325978], [3.086052, 6.431333, 10.265507], [8.169721, -0.884762, 10.289663], [7.507996, 3.149844, 10.360996], [3.386879, 4.484735, 8.263076], [8.488028, -2.831836, 8.339426], [8.679821, 2.109809, 9.16346], [1.70855, 2.255715, 8.288711], [9.67801, 3.397881, 8.121342], [8.20787, -0.786913, 6.429119], [7.599473, 3.125808, 6.342318], [9.919846, 1.440987, 6.03571], [3.735728, 2.493544, 6.345152], [3.210223, 6.556054, 6.306668], [2.860872, 0.033828, 16.659533], [8.423768, 5.675584, 16.659122], [5.630592, -0.020896, 16.67212], [5.642289, 2.834217, 16.369468], [5.640397, 5.715014, 16.669851], [4.25047, 1.456781, 18.577191], [7.063174, -1.408753, 18.570655], [4.212742, 7.115091, 18.56871], [7.029392, 4.250403, 18.569978], [4.224908, -1.381912, 18.656884], [5.640766, 2.856601, 0.007085], [5.61776, 5.682464, 0.007702], [2.812493, 0.054926, 0.006733], [8.46108, 5.663511, 0.005923], [5.656792, 0.033301, 0.006083], [7.018797, 4.261004, 2.019558], [4.228595, -1.372098, 1.941881], [4.253048, 1.462503, 2.025172], [7.060094, -1.392571, 2.033002], [4.21132, 7.120784, 2.017829], [8.412754, 5.687436, 3.927063], [5.633151, 0.008801, 3.962014], [-0.001293, 0.064839, 4.232851], [5.626825, 5.736459, 3.935764], [2.856859, 0.03916, 3.924423], [5.955202, 0.84552, 14.227696], [5.308066, 4.743005, 14.262527], [1.914128, 0.244997, 14.229519], [4.219565, -1.429794, 14.537527], [9.336005, 5.299126, 14.22219], [5.075482, 6.753474, 12.317916], [7.290085, 5.099567, 12.349657], [3.96434, 0.487652, 12.332271], [6.181246, -1.185081, 12.315136], [-0.025283, -0.044487, 12.208549], [4.227422, -1.443638, 10.298205], [9.281908, 5.296616, 10.271847], [5.936341, 0.802104, 10.305478], [5.309253, 4.800801, 10.314753], [1.980444, 0.246614, 10.303022], [6.221188, -1.123992, 8.288989], [5.642777, 2.806739, 8.363258], [5.121717, 6.772581, 8.274468], [7.356202, 5.101992, 8.260817], [3.973092, 0.525193, 8.275722], [5.36934, 4.765368, 6.358851], [1.955477, 0.323079, 6.359396], [4.247709, -1.384291, 6.05892], [9.398333, 5.4031, 6.326627], [6.042971, 0.900418, 6.431354]]}}], "run_times": ["r²SCAN equation of state in the DFT code (1 atoms): 5 s on 16 vCPUs (AMD EPYC).", "vibrations with the learned potential PET-OMat (108 atoms): 67 s on 16 vCPUs (Intel Xeon).", "search for sites, and vibrations, with the learned potential PET-OMat, 4 runs (88 to 108 atoms): 137 to 313 s each on 16 vCPUs (AMD EPYC, Intel Xeon).", "r²SCAN relaxation, 16 runs (88 to 109 atoms): 35 to 722 s each on 16 vCPUs (AMD EPYC, Intel Xeon).", "search for the boundary's structure with the learned potential PET-OMat, 3 runs (88 to 100 atoms): 37 to 52 s each on 16 vCPUs (Intel Xeon)."]}